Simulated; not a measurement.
{"series": "Quadrupole couplings: added H atoms in amorphous In–Ga–Zn oxide (In:Ga:Zn = 1:3:6)", "what_changes": "the site", "about": "These values are gathered from the members' own records, and the series may have further members that aren't given here. A pair of members is compared in the methods that have both. The methods disagree on it if two put it in opposite orders, each by more than any stated margin, and it's otherwise too close to tell if one is within that margin. Signs are counted likewise. A percentage is null where the mean size is within the margin. Agreement between methods doesn't show that they're right.", "quantities": [{"quantity": "the size of ²H's C_Q at a hydroxyl's H at charge −1 (with two electrons trapped on metals), in MHz", "methods_and_checks": ["Plane-wave PAW DFT in VASP 6.6.1, with the potentials In_d, Ga_d_GW, Zn, O and H, at 450 eV, in a periodic amorphous cell of about 72 metal atoms, made self-consistent at the one k-point (¼, ¼, ¼). Each run begins with a rough one in PBEsol, which in a charged cell gives a BRMIX warning, as it starts from neutral atoms. Every run is a single point at a structure that r²SCAN relaxed in our DFT code, in a cell that a learned potential had quenched. A defect's structure is a minimum from a search about one site. It needn't be the lowest there, nor its charge the stable one. The cell has one defect for about 100 O, and a uniform background cancels any charge. Its O are matched to the perfect film's by the least movement, which also names any vacant site, and a distance from the defect is from the nearest of that site and its H. r²SCAN and LAK are meta-GGAs, and HSE06 is a screened hybrid. A quadrupole coupling, as NMR sees it, is C_Q = eQV_zz/h, where V_zz is the largest principal value in size of the electric field gradient at the nucleus, with the atoms at rest and no spin. η is that tensor's asymmetry, from 0 to 1, and near 1 the sign of C_Q means little. Phys. 116, 1328, 2018), the last good to 8%. The cores are frozen, so their polarisation is left out. The atoms described are any H, any hydroxyl's O, the nearest metal to any H on metal and, where electrons are trapped, the nearby metal or pair of metals whose spheres gain most s electrons in r²SCAN. Beside an H, those must also match the metals that hold the electrons in our DFT code. If that leaves no O or no metal, the most changed one is added, which is that within 4 Å whose 1s level the defect moves most, up or down. In, Ga and Zn count as bonded to O within 2.65, 2.35 and 2.5 Å, and to H within 2.45, 2.2 and 2.25, and H to O within 1.3. Against PySCF's r²SCAN with all electrons in 11 small molecules, the gradients at In, Ga and Zn were on average 10 to 12% too small with the usual potentials, and 2 to 4% with semicore ones, which free the next s and p shells. With either they were about 4% too small at O, and 3% too large at H. In four cells of amorphous InGaZnO₄, semicore potentials raised In's by 10%, Ga's by 9% and Zn's by 4%. No value here is corrected for that. In five defects' cells with the usual potentials, a cutoff of 600 eV or four k-points moved an element's in r²SCAN by under 1% on average. No larger cell was tried, and no second code has repeated a film. Against seven measured couplings of Zn, Ga and O in crystalline oxides and hydroxides, r²SCAN's median miss was 20%, which misses our bar of 15%, LAK's 20% and HSE06's 18%. r²SCAN's were 20 to 26% too small at three Ga, 43% at the one Zn, and up to 17% too large at three O. With semicore potentials, which we tried afterwards, its median miss was 18%. We found none at In or H, or in a film."], "members": [{"note": "Its form is of a sort that in HSE06 is almost never as stable as charge +1, except in Ga-rich films with no In.", "r²SCAN": 0.185, "LAK": 0.183, "HSE06": 0.185}, {"note": "Its form lies over another that a wider search found at its site. Its form is of a sort that in HSE06 is almost never as stable as charge +1, except in Ga-rich films with no In.", "r²SCAN": 0.195, "LAK": 0.193, "HSE06": 0.195}, {"note": "Its form is shallow in r²SCAN, and may ionise in a larger cell. Its form is of a sort that in HSE06 is almost never as stable as charge +1, except in Ga-rich films with no In.", "r²SCAN": 0.254, "LAK": 0.253, "HSE06": 0.255}, {"note": "Its form is of a sort that in HSE06 is almost never as stable as charge +1, except in Ga-rich films with no In.", "r²SCAN": 0.267, "LAK": 0.267, "HSE06": 0.269}, {"note": "Its form is of a sort that in HSE06 is almost never as stable as charge +1, except in Ga-rich films with no In.", "r²SCAN": 0.259, "LAK": 0.258, "HSE06": 0.26}, {"note": "Its form leaves a lasting rearrangement of the film. Its form is of a sort that in HSE06 is almost never as stable as charge +1, except in Ga-rich films with no In.", "r²SCAN": 0.27, "LAK": 0.27}, {"note": "Its form leaves a lasting rearrangement of the film. Its form lies over another that a wider search found at its site. Its form is of a sort that in HSE06 is almost never as stable as charge +1, except in Ga-rich films with no In.", "r²SCAN": 0.212, "LAK": 0.21, "HSE06": 0.212}, {"note": "Its form is shallow in r²SCAN, and may ionise in a larger cell. Its form is of a sort that in HSE06 is almost never as stable as charge +1, except in Ga-rich films with no In.", "r²SCAN": 0.262, "LAK": 0.261, "HSE06": 0.263}, {"note": "Its form is shallow in r²SCAN, and may ionise in a larger cell. Its form is of a sort that in HSE06 is almost never as stable as charge +1, except in Ga-rich films with no In.", "r²SCAN": 0.237, "LAK": 0.236, "HSE06": 0.238}, {"note": "Its form leaves a lasting rearrangement of the film. Its form is of a sort that in HSE06 is almost never as stable as charge +1, except in Ga-rich films with no In.", "r²SCAN": 0.302, "LAK": 0.303, "HSE06": 0.304}, {"note": "Its form is shallow in r²SCAN, and may ionise in a larger cell. Its form is of a sort that in HSE06 is almost never as stable as charge +1, except in Ga-rich films with no In.", "r²SCAN": 0.296, "LAK": 0.296, "HSE06": 0.298}, {"note": "Its form is shallow in r²SCAN, and may ionise in a larger cell. Its form leaves a lasting rearrangement of the film. Its form is of a sort that in HSE06 is almost never as stable as charge +1, except in Ga-rich films with no In.", "r²SCAN": 0.276, "LAK": 0.276, "HSE06": 0.277}, {"note": "Its form is of a sort that in HSE06 is almost never as stable as charge +1, except in Ga-rich films with no In."}, {"note": "Its form leaves a lasting rearrangement of the film. Its form is of a sort that in HSE06 is almost never as stable as charge +1, except in Ga-rich films with no In."}, {"note": "Its form leaves a lasting rearrangement of the film. Its form is of a sort that in HSE06 is almost never as stable as charge +1, except in Ga-rich films with no In.", "LAK": 0.241, "HSE06": 0.243}, {"note": "Its form leaves a lasting rearrangement of the film. Its form is of a sort that in HSE06 is almost never as stable as charge +1, except in Ga-rich films with no In.", "r²SCAN": 0.185, "LAK": 0.182, "HSE06": 0.185}, {"note": "Its form leaves a lasting rearrangement of the film. Its form is of a sort that in HSE06 is almost never as stable as charge +1, except in Ga-rich films with no In.", "r²SCAN": 0.191, "LAK": 0.188, "HSE06": 0.191}, {"note": "Its form is of a sort that in HSE06 is almost never as stable as charge +1, except in Ga-rich films with no In.", "r²SCAN": 0.224, "LAK": 0.222, "HSE06": 0.225}, {"note": "Its form leaves a lasting rearrangement of the film. Its form is of a sort that in HSE06 is almost never as stable as charge +1, except in Ga-rich films with no In.", "r²SCAN": 0.236, "LAK": 0.235, "HSE06": 0.238}, {"note": "Its form leaves a lasting rearrangement of the film. Its form is of a sort that in HSE06 is almost never as stable as charge +1, except in Ga-rich films with no In.", "r²SCAN": 0.259, "LAK": 0.258, "HSE06": 0.26}, {"note": "Its form is shallow in r²SCAN, and may ionise in a larger cell. Its form leaves a lasting rearrangement of the film. Its form is of a sort that in HSE06 is almost never as stable as charge +1, except in Ga-rich films with no In.", "r²SCAN": 0.225, "LAK": 0.223, "HSE06": 0.226}, {"note": "Its form leaves a lasting rearrangement of the film. Its form lies over another that a wider search found at its site. Its form is of a sort that in HSE06 is almost never as stable as charge +1, except in Ga-rich films with no In.", "r²SCAN": 0.234, "LAK": 0.233, "HSE06": 0.236}, {"note": "Its form is of a sort that in HSE06 is almost never as stable as charge +1, except in Ga-rich films with no In.", "r²SCAN": 0.246, "LAK": 0.246, "HSE06": 0.247}, {"note": "Its form is of a sort that in HSE06 is almost never as stable as charge +1, except in Ga-rich films with no In.", "LAK": 0.241, "HSE06": 0.243}, {"note": "Its form leaves a lasting rearrangement of the film. Its form is of a sort that in HSE06 is almost never as stable as charge +1, except in Ga-rich films with no In.", "r²SCAN": 0.251, "LAK": 0.251, "HSE06": 0.252}, {"note": "Its form is of a sort that in HSE06 is almost never as stable as charge +1, except in Ga-rich films with no In.", "r²SCAN": 0.199, "LAK": 0.197, "HSE06": 0.2}, {"note": "Its form leaves a lasting rearrangement of the film. Its form is of a sort that in HSE06 is almost never as stable as charge +1, except in Ga-rich films with no In.", "r²SCAN": 0.215, "LAK": 0.213, "HSE06": 0.216}, {"note": "Its form is shallow in r²SCAN, and may ionise in a larger cell. Its form is of a sort that in HSE06 is almost never as stable as charge +1, except in Ga-rich films with no In.", "r²SCAN": 0.275, "LAK": 0.275, "HSE06": 0.277}, {"note": "Its form leaves a lasting rearrangement of the film. Its form is of a sort that in HSE06 is almost never as stable as charge +1, except in Ga-rich films with no In.", "r²SCAN": 0.296, "LAK": 0.296, "HSE06": 0.298}, {"note": "Its form is shallow in r²SCAN, and may ionise in a larger cell. Its form lies over another that a wider search found at its site. Its form is of a sort that in HSE06 is almost never as stable as charge +1, except in Ga-rich films with no In.", "r²SCAN": 0.193, "LAK": 0.191, "HSE06": 0.193}, {"note": "Its form is shallow in r²SCAN, and may ionise in a larger cell. Its form is of a sort that in HSE06 is almost never as stable as charge +1, except in Ga-rich films with no In.", "r²SCAN": 0.3, "LAK": 0.301, "HSE06": 0.303}, {"note": "Its form is of a sort that in HSE06 is almost never as stable as charge +1, except in Ga-rich films with no In.", "r²SCAN": 0.284, "LAK": 0.282, "HSE06": 0.286}]}, {"quantity": "the size of ²H's C_Q at an H on metal at charge −1, in MHz", "methods_and_checks": ["Plane-wave PAW DFT in VASP 6.6.1, with the potentials In_d, Ga_d_GW, Zn, O and H, at 450 eV, in a periodic amorphous cell of about 72 metal atoms, made self-consistent at the one k-point (¼, ¼, ¼). Each run begins with a rough one in PBEsol, which in a charged cell gives a BRMIX warning, as it starts from neutral atoms. Every run is a single point at a structure that r²SCAN relaxed in our DFT code, in a cell that a learned potential had quenched. A defect's structure is a minimum from a search about one site. It needn't be the lowest there, nor its charge the stable one. The cell has one defect for about 100 O, and a uniform background cancels any charge. Its O are matched to the perfect film's by the least movement, which also names any vacant site, and a distance from the defect is from the nearest of that site and its H. r²SCAN and LAK are meta-GGAs, and HSE06 is a screened hybrid. A quadrupole coupling, as NMR sees it, is C_Q = eQV_zz/h, where V_zz is the largest principal value in size of the electric field gradient at the nucleus, with the atoms at rest and no spin. η is that tensor's asymmetry, from 0 to 1, and near 1 the sign of C_Q means little. Phys. 116, 1328, 2018), the last good to 8%. The cores are frozen, so their polarisation is left out. The atoms described are any H, any hydroxyl's O, the nearest metal to any H on metal and, where electrons are trapped, the nearby metal or pair of metals whose spheres gain most s electrons in r²SCAN. Beside an H, those must also match the metals that hold the electrons in our DFT code. If that leaves no O or no metal, the most changed one is added, which is that within 4 Å whose 1s level the defect moves most, up or down. In, Ga and Zn count as bonded to O within 2.65, 2.35 and 2.5 Å, and to H within 2.45, 2.2 and 2.25, and H to O within 1.3. Against PySCF's r²SCAN with all electrons in 11 small molecules, the gradients at In, Ga and Zn were on average 10 to 12% too small with the usual potentials, and 2 to 4% with semicore ones, which free the next s and p shells. With either they were about 4% too small at O, and 3% too large at H. In four cells of amorphous InGaZnO₄, semicore potentials raised In's by 10%, Ga's by 9% and Zn's by 4%. No value here is corrected for that. In five defects' cells with the usual potentials, a cutoff of 600 eV or four k-points moved an element's in r²SCAN by under 1% on average. No larger cell was tried, and no second code has repeated a film. Against seven measured couplings of Zn, Ga and O in crystalline oxides and hydroxides, r²SCAN's median miss was 20%, which misses our bar of 15%, LAK's 20% and HSE06's 18%. r²SCAN's were 20 to 26% too small at three Ga, 43% at the one Zn, and up to 17% too large at three O. With semicore potentials, which we tried afterwards, its median miss was 18%. We found none at In or H, or in a film."], "members": [{"note": "Its form is of a sort that usually isn't the lowest at this charge.", "r²SCAN": 0.071, "LAK": 0.074, "HSE06": 0.072}, {"note": "Its form is of a sort that usually isn't the lowest at this charge.", "r²SCAN": 0.077, "LAK": 0.08, "HSE06": 0.078}, {"note": "Its form is of a sort that usually isn't the lowest at this charge.", "r²SCAN": 0.052, "LAK": 0.053, "HSE06": 0.054}, {"note": "Its form leaves a lasting rearrangement of the film. Its form is of a sort that usually isn't the lowest at this charge.", "r²SCAN": 0.06, "LAK": 0.062, "HSE06": 0.064}, {"note": "Its form is of a sort that usually isn't the lowest at this charge.", "r²SCAN": 0.075, "LAK": 0.078, "HSE06": 0.076}, {"note": "Its form is of a sort that usually isn't the lowest at this charge.", "r²SCAN": 0.052, "LAK": 0.053, "HSE06": 0.053}, {"note": "Its form is of a sort that usually isn't the lowest at this charge.", "r²SCAN": 0.071, "LAK": 0.072, "HSE06": 0.073}, {"note": "Its form is of a sort that usually isn't the lowest at this charge.", "r²SCAN": 0.048, "LAK": 0.051, "HSE06": 0.049}, {"note": "Its form is of a sort that usually isn't the lowest at this charge.", "r²SCAN": 0.074, "LAK": 0.077, "HSE06": 0.076}, {"note": "Its form leaves a lasting rearrangement of the film. Its form is of a sort that usually isn't the lowest at this charge.", "r²SCAN": 0.075, "LAK": 0.078, "HSE06": 0.075}, {"note": "Its form leaves a lasting rearrangement of the film. Its form is of a sort that usually isn't the lowest at this charge.", "r²SCAN": 0.075, "LAK": 0.077, "HSE06": 0.077}, {"note": "Its form is of a sort that usually isn't the lowest at this charge.", "r²SCAN": 0.054, "LAK": 0.056, "HSE06": 0.056}, {"note": "Its form is of a sort that usually isn't the lowest at this charge.", "r²SCAN": 0.065, "LAK": 0.067, "HSE06": 0.067}, {"note": "Its form is of a sort that usually isn't the lowest at this charge.", "r²SCAN": 0.074, "LAK": 0.076, "HSE06": 0.075}, {"note": "Its form is of a sort that usually isn't the lowest at this charge.", "r²SCAN": 0.047, "LAK": 0.048, "HSE06": 0.048}, {"note": "Its form is of a sort that usually isn't the lowest at this charge.", "r²SCAN": 0.073, "LAK": 0.075, "HSE06": 0.076}, {"note": "Its form leaves a lasting rearrangement of the film. Its form is of a sort that usually isn't the lowest at this charge.", "r²SCAN": 0.057, "LAK": 0.059, "HSE06": 0.057}, {"note": "Its form is of a sort that usually isn't the lowest at this charge.", "r²SCAN": 0.052, "LAK": 0.054, "HSE06": 0.053}, {"note": "Its form is of a sort that usually isn't the lowest at this charge.", "r²SCAN": 0.042, "LAK": 0.043, "HSE06": 0.044}, {"note": "Its form leaves a lasting rearrangement of the film. Its form is of a sort that usually isn't the lowest at this charge.", "r²SCAN": 0.076, "LAK": 0.079, "HSE06": 0.078}, {"note": "Its form leaves a lasting rearrangement of the film. Its form is of a sort that usually isn't the lowest at this charge.", "r²SCAN": 0.065, "LAK": 0.068, "HSE06": 0.066}, {"note": "Its form is of a sort that usually isn't the lowest at this charge.", "r²SCAN": 0.047, "LAK": 0.048, "HSE06": 0.048}, {"note": "Its form is of a sort that usually isn't the lowest at this charge.", "r²SCAN": 0.043, "LAK": 0.045, "HSE06": 0.044}, {"note": "Its form is of a sort that usually isn't the lowest at this charge.", "r²SCAN": 0.066, "LAK": 0.068, "HSE06": 0.067}, {"note": "Its form leaves a lasting rearrangement of the film. Its form is of a sort that usually isn't the lowest at this charge.", "r²SCAN": 0.055, "LAK": 0.057, "HSE06": 0.057}, {"note": "Its form is of a sort that usually isn't the lowest at this charge.", "r²SCAN": 0.063, "LAK": 0.065, "HSE06": 0.067}, {"note": "Its form is of a sort that usually isn't the lowest at this charge.", "r²SCAN": 0.069, "LAK": 0.072, "HSE06": 0.07}, {"note": "Its form is of a sort that usually isn't the lowest at this charge.", "r²SCAN": 0.039, "LAK": 0.041, "HSE06": 0.041}, {"note": "Its form is of a sort that usually isn't the lowest at this charge.", "r²SCAN": 0.058, "LAK": 0.06, "HSE06": 0.06}, {"note": "Its form leaves a lasting rearrangement of the film. Its form is of a sort that usually isn't the lowest at this charge.", "r²SCAN": 0.037, "LAK": 0.037, "HSE06": 0.038}, {"note": "Its form leaves a lasting rearrangement of the film. Its form is of a sort that usually isn't the lowest at this charge.", "r²SCAN": 0.045, "LAK": 0.047, "HSE06": 0.047}, {"note": "Its form leaves a lasting rearrangement of the film. Its form is of a sort that usually isn't the lowest at this charge.", "r²SCAN": 0.038, "LAK": 0.039, "HSE06": 0.04}], "agreement": {"margin": 0.002, "all methods": {"on_each_member's_sign": {"agree": 32, "disagree": 0}, "on_each_pair's_order": {"agree": 429, "disagree": 0, "too_close_to_tell": 67}}, "LAK against r²SCAN": {"on_each_member's_sign": {"agree": 32, "disagree": 0}, "on_each_pair's_order": {"agree": 438, "disagree": 0, "too_close_to_tell": 58}, "mean_difference": 0.002, "mean_absolute_difference_as_percent_of_the_mean_size": 3.4, "mean_absolute_difference_in_changes_between_members_as_percent_of_their_mean_size": 5.7}, "HSE06 against r²SCAN": {"on_each_member's_sign": {"agree": 32, "disagree": 0}, "on_each_pair's_order": {"agree": 433, "disagree": 0, "too_close_to_tell": 63}, "mean_difference": 0.00159, "mean_absolute_difference_as_percent_of_the_mean_size": 2.7, "mean_absolute_difference_in_changes_between_members_as_percent_of_their_mean_size": 6.2}}}, {"quantity": "the size of ²H's C_Q at a hydroxyl's H at charge +1, in MHz", "methods_and_checks": ["Plane-wave PAW DFT in VASP 6.6.1, with the potentials In_d, Ga_d_GW, Zn, O and H, at 450 eV, in a periodic amorphous cell of about 72 metal atoms, made self-consistent at the one k-point (¼, ¼, ¼). Each run begins with a rough one in PBEsol, which in a charged cell gives a BRMIX warning, as it starts from neutral atoms. Every run is a single point at a structure that r²SCAN relaxed in our DFT code, in a cell that a learned potential had quenched. A defect's structure is a minimum from a search about one site. It needn't be the lowest there, nor its charge the stable one. The cell has one defect for about 100 O, and a uniform background cancels any charge. Its O are matched to the perfect film's by the least movement, which also names any vacant site, and a distance from the defect is from the nearest of that site and its H. r²SCAN and LAK are meta-GGAs, and HSE06 is a screened hybrid. A quadrupole coupling, as NMR sees it, is C_Q = eQV_zz/h, where V_zz is the largest principal value in size of the electric field gradient at the nucleus, with the atoms at rest and no spin. η is that tensor's asymmetry, from 0 to 1, and near 1 the sign of C_Q means little. Phys. 116, 1328, 2018), the last good to 8%. The cores are frozen, so their polarisation is left out. The atoms described are any H, any hydroxyl's O, the nearest metal to any H on metal and, where electrons are trapped, the nearby metal or pair of metals whose spheres gain most s electrons in r²SCAN. Beside an H, those must also match the metals that hold the electrons in our DFT code. If that leaves no O or no metal, the most changed one is added, which is that within 4 Å whose 1s level the defect moves most, up or down. In, Ga and Zn count as bonded to O within 2.65, 2.35 and 2.5 Å, and to H within 2.45, 2.2 and 2.25, and H to O within 1.3. Against PySCF's r²SCAN with all electrons in 11 small molecules, the gradients at In, Ga and Zn were on average 10 to 12% too small with the usual potentials, and 2 to 4% with semicore ones, which free the next s and p shells. With either they were about 4% too small at O, and 3% too large at H. In four cells of amorphous InGaZnO₄, semicore potentials raised In's by 10%, Ga's by 9% and Zn's by 4%. No value here is corrected for that. In five defects' cells with the usual potentials, a cutoff of 600 eV or four k-points moved an element's in r²SCAN by under 1% on average. No larger cell was tried, and no second code has repeated a film. Against seven measured couplings of Zn, Ga and O in crystalline oxides and hydroxides, r²SCAN's median miss was 20%, which misses our bar of 15%, LAK's 20% and HSE06's 18%. r²SCAN's were 20 to 26% too small at three Ga, 43% at the one Zn, and up to 17% too large at three O. With semicore potentials, which we tried afterwards, its median miss was 18%. We found none at In or H, or in a film."], "members": [{"note": "Its form leaves a lasting rearrangement of the film.", "r²SCAN": 0.15, "LAK": 0.145, "HSE06": 0.15}, {"r²SCAN": 0.163, "LAK": 0.159, "HSE06": 0.163}, {"r²SCAN": 0.21, "LAK": 0.209, "HSE06": 0.211}, {"note": "Its form leaves a lasting rearrangement of the film.", "r²SCAN": 0.232, "LAK": 0.23, "HSE06": 0.233}, {"r²SCAN": 0.304, "LAK": 0.304, "HSE06": 0.306}, {"r²SCAN": 0.283, "LAK": 0.283, "HSE06": 0.285}, {"r²SCAN": 0.193, "LAK": 0.191, "HSE06": 0.193}, {"r²SCAN": 0.181, "LAK": 0.179, "HSE06": 0.181}, {"r²SCAN": 0.306, "LAK": 0.306, "HSE06": 0.308}, {"note": "Its form relaxes to another structure in HSE06.", "r²SCAN": 0.286, "LAK": 0.287, "HSE06": 0.287}, {"r²SCAN": 0.283, "LAK": 0.283, "HSE06": 0.285}, {"note": "Its form leaves a lasting rearrangement of the film.", "r²SCAN": 0.138, "LAK": 0.134, "HSE06": 0.136}, {"note": "Its form leaves a lasting rearrangement of the film.", "r²SCAN": 0.224, "LAK": 0.222, "HSE06": 0.224}, {"r²SCAN": 0.206, "LAK": 0.204, "HSE06": 0.207}, {"r²SCAN": 0.264, "LAK": 0.264, "HSE06": 0.265}, {"note": "Its form leaves a lasting rearrangement of the film.", "r²SCAN": 0.238, "LAK": 0.237, "HSE06": 0.239}, {"r²SCAN": 0.27, "LAK": 0.27}, {"r²SCAN": 0.147, "LAK": 0.142, "HSE06": 0.146}, {"r²SCAN": 0.193, "LAK": 0.19, "HSE06": 0.193}, {"note": "Its form leaves a lasting rearrangement of the film. Its form lies over another that a wider search found at its site.", "r²SCAN": 0.15, "LAK": 0.145, "HSE06": 0.15}, {"r²SCAN": 0.26, "LAK": 0.26, "HSE06": 0.262}, {"note": "Its form leaves a lasting rearrangement of the film.", "r²SCAN": 0.21, "LAK": 0.209, "HSE06": 0.211}, {"r²SCAN": 0.288, "LAK": 0.288, "HSE06": 0.289}, {"r²SCAN": 0.197, "LAK": 0.194, "HSE06": 0.197}, {"r²SCAN": 0.21, "LAK": 0.208, "HSE06": 0.21}, {"note": "Its form leaves a lasting rearrangement of the film.", "r²SCAN": 0.283, "LAK": 0.283, "HSE06": 0.284}, {"note": "Its form leaves a lasting rearrangement of the film.", "r²SCAN": 0.256, "LAK": 0.255, "HSE06": 0.257}, {"r²SCAN": 0.185, "LAK": 0.183, "HSE06": 0.185}, {"r²SCAN": 0.224, "LAK": 0.222, "HSE06": 0.225}, {"r²SCAN": 0.214, "LAK": 0.213, "HSE06": 0.215}]}, {"quantity": "the size of ¹¹⁵In's C_Q at a metal with a share of the trapped electrons at charge −1 (with two electrons trapped on metals), in MHz", "methods_and_checks": ["Plane-wave PAW DFT in VASP 6.6.1, with the potentials In_d, Ga_d_GW, Zn, O and H, at 450 eV, in a periodic amorphous cell of about 72 metal atoms, made self-consistent at the one k-point (¼, ¼, ¼). Each run begins with a rough one in PBEsol, which in a charged cell gives a BRMIX warning, as it starts from neutral atoms. Every run is a single point at a structure that r²SCAN relaxed in our DFT code, in a cell that a learned potential had quenched. A defect's structure is a minimum from a search about one site. It needn't be the lowest there, nor its charge the stable one. The cell has one defect for about 100 O, and a uniform background cancels any charge. Its O are matched to the perfect film's by the least movement, which also names any vacant site, and a distance from the defect is from the nearest of that site and its H. r²SCAN and LAK are meta-GGAs, and HSE06 is a screened hybrid. A quadrupole coupling, as NMR sees it, is C_Q = eQV_zz/h, where V_zz is the largest principal value in size of the electric field gradient at the nucleus, with the atoms at rest and no spin. η is that tensor's asymmetry, from 0 to 1, and near 1 the sign of C_Q means little. Phys. 116, 1328, 2018), the last good to 8%. The cores are frozen, so their polarisation is left out. The atoms described are any H, any hydroxyl's O, the nearest metal to any H on metal and, where electrons are trapped, the nearby metal or pair of metals whose spheres gain most s electrons in r²SCAN. Beside an H, those must also match the metals that hold the electrons in our DFT code. If that leaves no O or no metal, the most changed one is added, which is that within 4 Å whose 1s level the defect moves most, up or down. In, Ga and Zn count as bonded to O within 2.65, 2.35 and 2.5 Å, and to H within 2.45, 2.2 and 2.25, and H to O within 1.3. Against PySCF's r²SCAN with all electrons in 11 small molecules, the gradients at In, Ga and Zn were on average 10 to 12% too small with the usual potentials, and 2 to 4% with semicore ones, which free the next s and p shells. With either they were about 4% too small at O, and 3% too large at H. In four cells of amorphous InGaZnO₄, semicore potentials raised In's by 10%, Ga's by 9% and Zn's by 4%. No value here is corrected for that. In five defects' cells with the usual potentials, a cutoff of 600 eV or four k-points moved an element's in r²SCAN by under 1% on average. No larger cell was tried, and no second code has repeated a film. Against seven measured couplings of Zn, Ga and O in crystalline oxides and hydroxides, r²SCAN's median miss was 20%, which misses our bar of 15%, LAK's 20% and HSE06's 18%. r²SCAN's were 20 to 26% too small at three Ga, 43% at the one Zn, and up to 17% too large at three O. With semicore potentials, which we tried afterwards, its median miss was 18%. We found none at In or H, or in a film."], "members": [{"member": "cell 1, site 138, In 3 (4 O)", "note": "Its form is of a sort that in HSE06 is almost never as stable as charge +1, except in Ga-rich films with no In.", "r²SCAN": 175.0, "LAK": 187.0, "HSE06": 187.0}, {"member": "cell 1, site 138, In 5 (5 O)", "note": "Its form is of a sort that in HSE06 is almost never as stable as charge +1, except in Ga-rich films with no In.", "LAK": 78.0, "HSE06": 84.0}, {"note": "Its form lies over another that a wider search found at its site. Its form is of a sort that in HSE06 is almost never as stable as charge +1, except in Ga-rich films with no In.", "r²SCAN": 329.0, "LAK": 331.0, "HSE06": 349.0}, {"member": "cell 1, site 99, In 3 (3 O)", "note": "Its form is of a sort that in HSE06 is almost never as stable as charge +1, except in Ga-rich films with no In.", "r²SCAN": 437.0, "LAK": 441.0, "HSE06": 460.0}, {"member": "cell 2, site 146, In 0 (4 O)", "note": "Its form leaves a lasting rearrangement of the film. Its form lies over another that a wider search found at its site. Its form is of a sort that in HSE06 is almost never as stable as charge +1, except in Ga-rich films with no In.", "r²SCAN": 236.0, "LAK": 242.0, "HSE06": 255.0}, {"member": "cell 2, site 80, In 2 (4 O)", "note": "Its form is shallow in r²SCAN, and may ionise in a larger cell. Its form is of a sort that in HSE06 is almost never as stable as charge +1, except in Ga-rich films with no In.", "r²SCAN": 223.0, "LAK": 220.0, "HSE06": 241.0}, {"note": "Its form leaves a lasting rearrangement of the film. Its form is of a sort that in HSE06 is almost never as stable as charge +1, except in Ga-rich films with no In.", "r²SCAN": 192.0, "LAK": 200.0, "HSE06": 210.0}, {"member": "cell 3, site 127, In 0 (4 O)", "note": "Its form is shallow in r²SCAN, and may ionise in a larger cell. Its form is of a sort that in HSE06 is almost never as stable as charge +1, except in Ga-rich films with no In.", "r²SCAN": 393.0, "LAK": 407.0, "HSE06": 420.0}, {"member": "cell 3, site 132, In 3 (4 O)", "note": "Its form is shallow in r²SCAN, and may ionise in a larger cell. Its form leaves a lasting rearrangement of the film. Its form is of a sort that in HSE06 is almost never as stable as charge +1, except in Ga-rich films with no In.", "r²SCAN": 240.0, "LAK": 250.0, "HSE06": 262.0}, {"member": "cell 4, site 70, In 1 (4 O)", "note": "Its form leaves a lasting rearrangement of the film. Its form is of a sort that in HSE06 is almost never as stable as charge +1, except in Ga-rich films with no In.", "r²SCAN": 394.0, "LAK": 409.0, "HSE06": 419.0}, {"member": "cell 4, site 91, In 6 (3 O)", "note": "Its form leaves a lasting rearrangement of the film. Its form is of a sort that in HSE06 is almost never as stable as charge +1, except in Ga-rich films with no In.", "r²SCAN": 297.0, "LAK": 300.0, "HSE06": 318.0}, {"member": "cell 5, site 100, In 1 (3 O)", "note": "Its form leaves a lasting rearrangement of the film. Its form is of a sort that in HSE06 is almost never as stable as charge +1, except in Ga-rich films with no In.", "r²SCAN": 386.0, "LAK": 389.0, "HSE06": 406.0}, {"note": "Its form leaves a lasting rearrangement of the film. Its form is of a sort that in HSE06 is almost never as stable as charge +1, except in Ga-rich films with no In.", "r²SCAN": 378.0, "LAK": 387.0, "HSE06": 402.0}, {"member": "cell 5, site 132, In 6 (3 O)", "note": "Its form leaves a lasting rearrangement of the film. Its form is of a sort that in HSE06 is almost never as stable as charge +1, except in Ga-rich films with no In.", "r²SCAN": 297.0, "LAK": 303.0, "HSE06": 315.0}, {"member": "cell 6, site 96, In 1 (3 O)", "note": "Its form is of a sort that in HSE06 is almost never as stable as charge +1, except in Ga-rich films with no In.", "r²SCAN": 325.0, "LAK": 326.0, "HSE06": 339.0}, {"member": "cell 6, site 96, In 4 (4 O)", "note": "Its form is of a sort that in HSE06 is almost never as stable as charge +1, except in Ga-rich films with no In.", "r²SCAN": 322.0, "LAK": 325.0, "HSE06": 338.0}, {"member": "cell 7, site 73, In 5 (4 O)", "note": "Its form leaves a lasting rearrangement of the film. Its form is of a sort that in HSE06 is almost never as stable as charge +1, except in Ga-rich films with no In.", "r²SCAN": 376.0, "LAK": 381.0, "HSE06": 399.0}]}, {"quantity": "the size of ¹⁷O's C_Q at a hydroxyl's O at charge +1, in MHz", "methods_and_checks": ["Plane-wave PAW DFT in VASP 6.6.1, with the potentials In_d, Ga_d_GW, Zn, O and H, at 450 eV, in a periodic amorphous cell of about 72 metal atoms, made self-consistent at the one k-point (¼, ¼, ¼). Each run begins with a rough one in PBEsol, which in a charged cell gives a BRMIX warning, as it starts from neutral atoms. Every run is a single point at a structure that r²SCAN relaxed in our DFT code, in a cell that a learned potential had quenched. A defect's structure is a minimum from a search about one site. It needn't be the lowest there, nor its charge the stable one. The cell has one defect for about 100 O, and a uniform background cancels any charge. Its O are matched to the perfect film's by the least movement, which also names any vacant site, and a distance from the defect is from the nearest of that site and its H. r²SCAN and LAK are meta-GGAs, and HSE06 is a screened hybrid. A quadrupole coupling, as NMR sees it, is C_Q = eQV_zz/h, where V_zz is the largest principal value in size of the electric field gradient at the nucleus, with the atoms at rest and no spin. η is that tensor's asymmetry, from 0 to 1, and near 1 the sign of C_Q means little. Phys. 116, 1328, 2018), the last good to 8%. The cores are frozen, so their polarisation is left out. The atoms described are any H, any hydroxyl's O, the nearest metal to any H on metal and, where electrons are trapped, the nearby metal or pair of metals whose spheres gain most s electrons in r²SCAN. Beside an H, those must also match the metals that hold the electrons in our DFT code. If that leaves no O or no metal, the most changed one is added, which is that within 4 Å whose 1s level the defect moves most, up or down. In, Ga and Zn count as bonded to O within 2.65, 2.35 and 2.5 Å, and to H within 2.45, 2.2 and 2.25, and H to O within 1.3. Against PySCF's r²SCAN with all electrons in 11 small molecules, the gradients at In, Ga and Zn were on average 10 to 12% too small with the usual potentials, and 2 to 4% with semicore ones, which free the next s and p shells. With either they were about 4% too small at O, and 3% too large at H. In four cells of amorphous InGaZnO₄, semicore potentials raised In's by 10%, Ga's by 9% and Zn's by 4%. No value here is corrected for that. In five defects' cells with the usual potentials, a cutoff of 600 eV or four k-points moved an element's in r²SCAN by under 1% on average. No larger cell was tried, and no second code has repeated a film. Against seven measured couplings of Zn, Ga and O in crystalline oxides and hydroxides, r²SCAN's median miss was 20%, which misses our bar of 15%, LAK's 20% and HSE06's 18%. r²SCAN's were 20 to 26% too small at three Ga, 43% at the one Zn, and up to 17% too large at three O. With semicore potentials, which we tried afterwards, its median miss was 18%. We found none at In or H, or in a film."], "members": [{"member": "cell 1, site 138, O 123 (Zn3)", "note": "Its form leaves a lasting rearrangement of the film.", "r²SCAN": 2.62, "LAK": 3.03, "HSE06": 2.67}, {"r²SCAN": 3.88, "LAK": 3.99, "HSE06": 3.86}, {"member": "cell 1, site 88, O 129 (Zn3)", "r²SCAN": 4.49, "LAK": 4.71, "HSE06": 4.57}, {"member": "cell 2, site 124, O 133 (Ga2)", "note": "Its form leaves a lasting rearrangement of the film.", "LAK": 6.46, "HSE06": 6.77}, {"member": "cell 2, site 127, O 84 (InZn2)", "r²SCAN": 5.86, "LAK": 6.22, "HSE06": 5.89}, {"member": "cell 2, site 146, O 144 (GaZn)", "r²SCAN": 6.56, "LAK": 6.87, "HSE06": 6.57}, {"member": "cell 2, site 80, O 77 (InZn2)", "r²SCAN": 3.77, "LAK": 4.06, "HSE06": 3.84}, {"member": "cell 3, site 112, O 79 (GaZn)", "r²SCAN": 5.83, "LAK": 5.7, "HSE06": 5.94}, {"member": "cell 3, site 127, O 152 (GaZn)", "r²SCAN": 7.13, "LAK": 7.4, "HSE06": 7.13}, {"member": "cell 3, site 132, O 94 (InZn)", "note": "Its form relaxes to another structure in HSE06.", "r²SCAN": 7.36, "LAK": 7.16, "HSE06": 7.55}, {"r²SCAN": 7.19, "LAK": 7.47, "HSE06": 7.21}, {"note": "Its form leaves a lasting rearrangement of the film.", "r²SCAN": 3.88, "LAK": 3.9, "HSE06": 3.96}, {"member": "cell 4, site 70, O 149 (Zn3)", "note": "Its form leaves a lasting rearrangement of the film.", "r²SCAN": 4.41, "LAK": 4.71, "HSE06": 4.48}, {"member": "cell 4, site 91, O 106 (InGaZn)", "r²SCAN": 5.4, "LAK": 5.67, "HSE06": 5.41}, {"member": "cell 5, site 100, O 100 (GaZn)", "r²SCAN": 5.81, "LAK": 6.04, "HSE06": 5.87}, {"member": "cell 5, site 106, O 79 (InZn2)", "note": "Its form leaves a lasting rearrangement of the film.", "r²SCAN": 5.1, "LAK": 5.47}, {"r²SCAN": 6.87, "LAK": 6.77, "HSE06": 6.98}, {"member": "cell 5, site 132, O 94 (GaZn)", "r²SCAN": 5.07, "LAK": 5.09, "HSE06": 5.15}, {"member": "cell 6, site 112, O 76 (Zn3)", "r²SCAN": 3.81, "LAK": 4.16, "HSE06": 3.88}, {"member": "cell 6, site 124, O 124 (GaZn)", "note": "Its form leaves a lasting rearrangement of the film. Its form lies over another that a wider search found at its site.", "r²SCAN": 6.0, "LAK": 5.77, "HSE06": 6.2}, {"member": "cell 6, site 73, O 98 (GaZn2)", "r²SCAN": 5.78, "LAK": 6.02, "HSE06": 5.83}, {"member": "cell 6, site 96, O 93 (InZn2)", "note": "Its form leaves a lasting rearrangement of the film.", "r²SCAN": 4.14, "LAK": 4.5, "HSE06": 4.16}, {"member": "cell 7, site 102, O 128 (GaZn)", "r²SCAN": 6.23, "LAK": 6.45, "HSE06": 6.28}, {"member": "cell 7, site 151, O 112 (GaZn2)", "r²SCAN": 4.13, "LAK": 4.5, "HSE06": 4.17}, {"member": "cell 7, site 73, O 87 (InZn)", "r²SCAN": 6.93, "LAK": 6.58, "HSE06": 7.14}, {"member": "cell 7, site 91, O 123 (Zn3)", "note": "Its form leaves a lasting rearrangement of the film.", "r²SCAN": 6.46, "LAK": 6.69, "HSE06": 6.5}, {"member": "cell 8, site 103, O 100 (Zn3)", "note": "Its form leaves a lasting rearrangement of the film.", "r²SCAN": 5.21, "LAK": 5.45, "HSE06": 5.31}, {"member": "cell 8, site 110, O 104 (Zn3)", "r²SCAN": 4.79, "LAK": 4.63, "HSE06": 4.91}, {"member": "cell 8, site 132, O 93 (InZn2)", "r²SCAN": 3.83, "LAK": 4.19, "HSE06": 3.89}, {"member": "cell 8, site 78, O 149 (Zn3)", "r²SCAN": 4.63, "LAK": 5.0, "HSE06": 4.67}]}, {"quantity": "the size of ¹⁷O's C_Q at a hydroxyl's O at charge −1 (with two electrons trapped on metals), in MHz", "methods_and_checks": ["Plane-wave PAW DFT in VASP 6.6.1, with the potentials In_d, Ga_d_GW, Zn, O and H, at 450 eV, in a periodic amorphous cell of about 72 metal atoms, made self-consistent at the one k-point (¼, ¼, ¼). Each run begins with a rough one in PBEsol, which in a charged cell gives a BRMIX warning, as it starts from neutral atoms. Every run is a single point at a structure that r²SCAN relaxed in our DFT code, in a cell that a learned potential had quenched. A defect's structure is a minimum from a search about one site. It needn't be the lowest there, nor its charge the stable one. The cell has one defect for about 100 O, and a uniform background cancels any charge. Its O are matched to the perfect film's by the least movement, which also names any vacant site, and a distance from the defect is from the nearest of that site and its H. r²SCAN and LAK are meta-GGAs, and HSE06 is a screened hybrid. A quadrupole coupling, as NMR sees it, is C_Q = eQV_zz/h, where V_zz is the largest principal value in size of the electric field gradient at the nucleus, with the atoms at rest and no spin. η is that tensor's asymmetry, from 0 to 1, and near 1 the sign of C_Q means little. Phys. 116, 1328, 2018), the last good to 8%. The cores are frozen, so their polarisation is left out. The atoms described are any H, any hydroxyl's O, the nearest metal to any H on metal and, where electrons are trapped, the nearby metal or pair of metals whose spheres gain most s electrons in r²SCAN. Beside an H, those must also match the metals that hold the electrons in our DFT code. If that leaves no O or no metal, the most changed one is added, which is that within 4 Å whose 1s level the defect moves most, up or down. In, Ga and Zn count as bonded to O within 2.65, 2.35 and 2.5 Å, and to H within 2.45, 2.2 and 2.25, and H to O within 1.3. Against PySCF's r²SCAN with all electrons in 11 small molecules, the gradients at In, Ga and Zn were on average 10 to 12% too small with the usual potentials, and 2 to 4% with semicore ones, which free the next s and p shells. With either they were about 4% too small at O, and 3% too large at H. In four cells of amorphous InGaZnO₄, semicore potentials raised In's by 10%, Ga's by 9% and Zn's by 4%. No value here is corrected for that. In five defects' cells with the usual potentials, a cutoff of 600 eV or four k-points moved an element's in r²SCAN by under 1% on average. No larger cell was tried, and no second code has repeated a film. Against seven measured couplings of Zn, Ga and O in crystalline oxides and hydroxides, r²SCAN's median miss was 20%, which misses our bar of 15%, LAK's 20% and HSE06's 18%. r²SCAN's were 20 to 26% too small at three Ga, 43% at the one Zn, and up to 17% too large at three O. With semicore potentials, which we tried afterwards, its median miss was 18%. We found none at In or H, or in a film."], "members": [{"member": "cell 1, site 138, O 148 (GaZn2)", "note": "Its form is of a sort that in HSE06 is almost never as stable as charge +1, except in Ga-rich films with no In.", "r²SCAN": 3.92, "LAK": 4.18, "HSE06": 3.96}, {"note": "Its form lies over another that a wider search found at its site. Its form is of a sort that in HSE06 is almost never as stable as charge +1, except in Ga-rich films with no In.", "r²SCAN": 4.33, "LAK": 4.39, "HSE06": 4.39}, {"member": "cell 1, site 88, O 129 (GaZn2)", "note": "Its form is shallow in r²SCAN, and may ionise in a larger cell. Its form is of a sort that in HSE06 is almost never as stable as charge +1, except in Ga-rich films with no In.", "r²SCAN": 5.16, "LAK": 5.45, "HSE06": 5.32}, {"member": "cell 1, site 99, O 70 (InZn2)", "note": "Its form is of a sort that in HSE06 is almost never as stable as charge +1, except in Ga-rich films with no In.", "r²SCAN": 5.98, "LAK": 6.38, "HSE06": 5.99}, {"member": "cell 2, site 124, O 124 (Zn3)", "note": "Its form is of a sort that in HSE06 is almost never as stable as charge +1, except in Ga-rich films with no In.", "r²SCAN": 5.36, "LAK": 5.7, "HSE06": 5.39}, {"member": "cell 2, site 127, O 75 (GaZn2)", "note": "Its form leaves a lasting rearrangement of the film. Its form is of a sort that in HSE06 is almost never as stable as charge +1, except in Ga-rich films with no In.", "r²SCAN": 5.66, "HSE06": 5.7}, {"member": "cell 2, site 146, O 71 (GaZn2)", "note": "Its form leaves a lasting rearrangement of the film. Its form lies over another that a wider search found at its site. Its form is of a sort that in HSE06 is almost never as stable as charge +1, except in Ga-rich films with no In.", "r²SCAN": 4.12, "LAK": 4.45, "HSE06": 4.19}, {"member": "cell 2, site 80, O 77 (Zn2)", "note": "Its form is shallow in r²SCAN, and may ionise in a larger cell. Its form is of a sort that in HSE06 is almost never as stable as charge +1, except in Ga-rich films with no In.", "r²SCAN": 5.61, "LAK": 5.91, "HSE06": 5.67}, {"member": "cell 3, site 112, O 121 (Zn2)", "note": "Its form is shallow in r²SCAN, and may ionise in a larger cell. Its form is of a sort that in HSE06 is almost never as stable as charge +1, except in Ga-rich films with no In.", "r²SCAN": 5.18, "LAK": 5.5, "HSE06": 5.35}, {"note": "Its form leaves a lasting rearrangement of the film. Its form is of a sort that in HSE06 is almost never as stable as charge +1, except in Ga-rich films with no In.", "r²SCAN": 6.92, "LAK": 7.21, "HSE06": 6.96}, {"member": "cell 3, site 127, O 147 (GaZn)", "note": "Its form is shallow in r²SCAN, and may ionise in a larger cell. Its form is of a sort that in HSE06 is almost never as stable as charge +1, except in Ga-rich films with no In.", "r²SCAN": 7.43, "LAK": 7.2, "HSE06": 7.58}, {"member": "cell 3, site 132, O 70 (InZn2)", "note": "Its form is shallow in r²SCAN, and may ionise in a larger cell. Its form leaves a lasting rearrangement of the film. Its form is of a sort that in HSE06 is almost never as stable as charge +1, except in Ga-rich films with no In.", "r²SCAN": 6.2, "LAK": 6.55, "HSE06": 6.25}, {"note": "Its form is of a sort that in HSE06 is almost never as stable as charge +1, except in Ga-rich films with no In."}, {"note": "Its form leaves a lasting rearrangement of the film. Its form is of a sort that in HSE06 is almost never as stable as charge +1, except in Ga-rich films with no In."}, {"member": "cell 4, site 70, O 149 (Zn2)", "note": "Its form leaves a lasting rearrangement of the film. Its form is of a sort that in HSE06 is almost never as stable as charge +1, except in Ga-rich films with no In.", "r²SCAN": 5.91, "LAK": 5.76, "HSE06": 6.06}, {"member": "cell 4, site 91, O 87 (In2Zn)", "note": "Its form leaves a lasting rearrangement of the film. Its form is of a sort that in HSE06 is almost never as stable as charge +1, except in Ga-rich films with no In.", "r²SCAN": 4.15, "LAK": 4.51, "HSE06": 4.14}, {"note": "Its form leaves a lasting rearrangement of the film. Its form is of a sort that in HSE06 is almost never as stable as charge +1, except in Ga-rich films with no In.", "r²SCAN": 3.91, "LAK": 4.16, "HSE06": 3.98}, {"member": "cell 5, site 106, O 102 (InZn)", "note": "Its form is of a sort that in HSE06 is almost never as stable as charge +1, except in Ga-rich films with no In.", "r²SCAN": 5.28, "HSE06": 5.34}, {"note": "Its form leaves a lasting rearrangement of the film. Its form is of a sort that in HSE06 is almost never as stable as charge +1, except in Ga-rich films with no In.", "r²SCAN": 4.82, "LAK": 5.0, "HSE06": 4.94}, {"member": "cell 5, site 132, O 82 (Zn3)", "note": "Its form leaves a lasting rearrangement of the film. Its form is of a sort that in HSE06 is almost never as stable as charge +1, except in Ga-rich films with no In.", "r²SCAN": 5.08, "LAK": 5.35}, {"member": "cell 6, site 112, O 119 (GaZn2)", "note": "Its form is shallow in r²SCAN, and may ionise in a larger cell. Its form leaves a lasting rearrangement of the film. Its form is of a sort that in HSE06 is almost never as stable as charge +1, except in Ga-rich films with no In.", "r²SCAN": 5.48, "LAK": 5.74, "HSE06": 5.57}, {"member": "cell 6, site 124, O 74 (GaZn)", "note": "Its form leaves a lasting rearrangement of the film. Its form lies over another that a wider search found at its site. Its form is of a sort that in HSE06 is almost never as stable as charge +1, except in Ga-rich films with no In.", "r²SCAN": 5.51, "LAK": 5.85, "HSE06": 5.53}, {"member": "cell 6, site 73, O 73 (GaZn)", "note": "Its form is of a sort that in HSE06 is almost never as stable as charge +1, except in Ga-rich films with no In.", "r²SCAN": 5.31, "LAK": 5.56, "HSE06": 5.36}, {"member": "cell 6, site 96, O 102 (InZn)", "note": "Its form is of a sort that in HSE06 is almost never as stable as charge +1, except in Ga-rich films with no In.", "r²SCAN": 4.91, "LAK": 5.22, "HSE06": 5.02}, {"member": "cell 7, site 102, O 78 (Zn3)", "note": "Its form leaves a lasting rearrangement of the film. Its form is of a sort that in HSE06 is almost never as stable as charge +1, except in Ga-rich films with no In.", "r²SCAN": 5.73, "LAK": 6.0, "HSE06": 5.82}, {"member": "cell 7, site 151, O 96 (GaZn2)", "note": "Its form is of a sort that in HSE06 is almost never as stable as charge +1, except in Ga-rich films with no In.", "r²SCAN": 3.55, "LAK": 3.84, "HSE06": 3.64}, {"member": "cell 7, site 73, O 87 (InGaZn)", "note": "Its form leaves a lasting rearrangement of the film. Its form is of a sort that in HSE06 is almost never as stable as charge +1, except in Ga-rich films with no In.", "r²SCAN": 4.98, "LAK": 5.27, "HSE06": 5.03}, {"member": "cell 7, site 91, O 123 (Zn3)", "note": "Its form is shallow in r²SCAN, and may ionise in a larger cell. Its form is of a sort that in HSE06 is almost never as stable as charge +1, except in Ga-rich films with no In.", "r²SCAN": 6.91, "LAK": 7.04, "HSE06": 7.04}, {"note": "Its form leaves a lasting rearrangement of the film. Its form is of a sort that in HSE06 is almost never as stable as charge +1, except in Ga-rich films with no In.", "r²SCAN": 6.82, "LAK": 7.08, "HSE06": 6.91}, {"member": "cell 8, site 110, O 89 (GaZn)", "note": "Its form is shallow in r²SCAN, and may ionise in a larger cell. Its form lies over another that a wider search found at its site. Its form is of a sort that in HSE06 is almost never as stable as charge +1, except in Ga-rich films with no In.", "r²SCAN": 4.97, "HSE06": 5.15}, {"member": "cell 8, site 132, O 124 (GaZn2)", "note": "Its form is shallow in r²SCAN, and may ionise in a larger cell. Its form is of a sort that in HSE06 is almost never as stable as charge +1, except in Ga-rich films with no In.", "r²SCAN": 6.29, "LAK": 6.68, "HSE06": 6.33}, {"member": "cell 8, site 78, O 83 (Zn2)", "note": "Its form is of a sort that in HSE06 is almost never as stable as charge +1, except in Ga-rich films with no In.", "LAK": 6.29, "HSE06": 6.25}]}, {"quantity": "the size of ¹⁷O's C_Q at the most changed O within 4 Å at charge −1, in MHz", "methods_and_checks": ["Plane-wave PAW DFT in VASP 6.6.1, with the potentials In_d, Ga_d_GW, Zn, O and H, at 450 eV, in a periodic amorphous cell of about 72 metal atoms, made self-consistent at the one k-point (¼, ¼, ¼). Each run begins with a rough one in PBEsol, which in a charged cell gives a BRMIX warning, as it starts from neutral atoms. Every run is a single point at a structure that r²SCAN relaxed in our DFT code, in a cell that a learned potential had quenched. A defect's structure is a minimum from a search about one site. It needn't be the lowest there, nor its charge the stable one. The cell has one defect for about 100 O, and a uniform background cancels any charge. Its O are matched to the perfect film's by the least movement, which also names any vacant site, and a distance from the defect is from the nearest of that site and its H. r²SCAN and LAK are meta-GGAs, and HSE06 is a screened hybrid. A quadrupole coupling, as NMR sees it, is C_Q = eQV_zz/h, where V_zz is the largest principal value in size of the electric field gradient at the nucleus, with the atoms at rest and no spin. η is that tensor's asymmetry, from 0 to 1, and near 1 the sign of C_Q means little. Phys. 116, 1328, 2018), the last good to 8%. The cores are frozen, so their polarisation is left out. The atoms described are any H, any hydroxyl's O, the nearest metal to any H on metal and, where electrons are trapped, the nearby metal or pair of metals whose spheres gain most s electrons in r²SCAN. Beside an H, those must also match the metals that hold the electrons in our DFT code. If that leaves no O or no metal, the most changed one is added, which is that within 4 Å whose 1s level the defect moves most, up or down. In, Ga and Zn count as bonded to O within 2.65, 2.35 and 2.5 Å, and to H within 2.45, 2.2 and 2.25, and H to O within 1.3. Against PySCF's r²SCAN with all electrons in 11 small molecules, the gradients at In, Ga and Zn were on average 10 to 12% too small with the usual potentials, and 2 to 4% with semicore ones, which free the next s and p shells. With either they were about 4% too small at O, and 3% too large at H. In four cells of amorphous InGaZnO₄, semicore potentials raised In's by 10%, Ga's by 9% and Zn's by 4%. No value here is corrected for that. In five defects' cells with the usual potentials, a cutoff of 600 eV or four k-points moved an element's in r²SCAN by under 1% on average. No larger cell was tried, and no second code has repeated a film. Against seven measured couplings of Zn, Ga and O in crystalline oxides and hydroxides, r²SCAN's median miss was 20%, which misses our bar of 15%, LAK's 20% and HSE06's 18%. r²SCAN's were 20 to 26% too small at three Ga, 43% at the one Zn, and up to 17% too large at three O. With semicore potentials, which we tried afterwards, its median miss was 18%. We found none at In or H, or in a film."], "members": [{"member": "cell 1, site 138, O 92 (Ga2Zn)", "note": "Its form is of a sort that usually isn't the lowest at this charge.", "r²SCAN": 3.67, "LAK": 3.43, "HSE06": 3.81}, {"note": "Its form is of a sort that usually isn't the lowest at this charge.", "r²SCAN": 2.31, "LAK": 2.22, "HSE06": 2.42}, {"note": "Its form is of a sort that usually isn't the lowest at this charge.", "r²SCAN": 3.76, "LAK": 3.39, "HSE06": 3.97}, {"member": "cell 1, site 99, O 93 (GaZn3)", "note": "Its form leaves a lasting rearrangement of the film. Its form is of a sort that usually isn't the lowest at this charge.", "r²SCAN": 2.24, "LAK": 2.16, "HSE06": 2.31}, {"member": "cell 2, site 124, O 122 (GaZn2)", "note": "Its form is of a sort that usually isn't the lowest at this charge.", "r²SCAN": 2.85, "LAK": 2.71, "HSE06": 2.95}, {"member": "cell 2, site 127, O 86 (GaZn3)", "note": "Its form is of a sort that usually isn't the lowest at this charge.", "r²SCAN": 3.06, "LAK": 2.84, "HSE06": 3.2}, {"member": "cell 2, site 146, O 70 (InZn3)", "note": "Its form is of a sort that usually isn't the lowest at this charge.", "r²SCAN": 3.5, "LAK": 3.26, "HSE06": 3.74}, {"member": "cell 2, site 80, O 150 (GaZn2)", "note": "Its form is of a sort that usually isn't the lowest at this charge.", "r²SCAN": 3.63, "LAK": 3.25, "HSE06": 3.84}, {"member": "cell 3, site 112, O 122 (Ga2Zn)", "note": "Its form is of a sort that usually isn't the lowest at this charge.", "r²SCAN": 5.48, "LAK": 5.21, "HSE06": 5.59}, {"note": "Its form leaves a lasting rearrangement of the film. Its form is of a sort that usually isn't the lowest at this charge.", "r²SCAN": 4.66, "LAK": 4.18, "HSE06": 4.94}, {"member": "cell 3, site 127, O 129 (GaZn2)", "note": "Its form leaves a lasting rearrangement of the film. Its form is of a sort that usually isn't the lowest at this charge.", "r²SCAN": 4.67, "LAK": 4.37, "HSE06": 4.82}, {"member": "cell 3, site 132, O 97 (Ga2Zn)", "note": "Its form is of a sort that usually isn't the lowest at this charge.", "r²SCAN": 5.16, "LAK": 4.76, "HSE06": 5.39}, {"note": "Its form is of a sort that usually isn't the lowest at this charge.", "r²SCAN": 4.03, "LAK": 3.74, "HSE06": 4.2}, {"note": "Its form is of a sort that usually isn't the lowest at this charge.", "r²SCAN": 4.79, "LAK": 4.49, "HSE06": 4.93}, {"member": "cell 4, site 70, O 79 (GaZn3)", "note": "Its form is of a sort that usually isn't the lowest at this charge.", "r²SCAN": 2.74, "LAK": 2.64, "HSE06": 2.8}, {"member": "cell 4, site 91, O 103 (InGaZn)", "note": "Its form is of a sort that usually isn't the lowest at this charge.", "r²SCAN": 5.16, "LAK": 4.8, "HSE06": 5.3}, {"member": "cell 5, site 100, O 141 (GaZn2)", "note": "Its form leaves a lasting rearrangement of the film. Its form is of a sort that usually isn't the lowest at this charge.", "r²SCAN": 5.37, "LAK": 5.16, "HSE06": 5.49}, {"member": "cell 5, site 106, O 86 (InGaZn)", "note": "Its form is of a sort that usually isn't the lowest at this charge.", "r²SCAN": 4.52, "LAK": 4.18, "HSE06": 4.72}, {"note": "Its form is of a sort that usually isn't the lowest at this charge.", "r²SCAN": 3.14, "LAK": 3.0, "HSE06": 3.26}, {"member": "cell 5, site 132, O 114 (Zn4)", "note": "Its form leaves a lasting rearrangement of the film. Its form is of a sort that usually isn't the lowest at this charge.", "r²SCAN": 2.13, "LAK": 2.11, "HSE06": 2.1}, {"member": "cell 6, site 112, O 112 (GaZn2)", "note": "Its form leaves a lasting rearrangement of the film. Its form is of a sort that usually isn't the lowest at this charge.", "r²SCAN": 5.79, "LAK": 5.48, "HSE06": 5.95}, {"member": "cell 6, site 124, O 148 (GaZn2)", "note": "Its form is of a sort that usually isn't the lowest at this charge.", "r²SCAN": 4.56, "LAK": 4.22, "HSE06": 4.75}, {"member": "cell 6, site 73, O 85 (Ga2Zn)", "note": "Its form is of a sort that usually isn't the lowest at this charge.", "r²SCAN": 4.26, "LAK": 3.99, "HSE06": 4.44}, {"note": "Its form is of a sort that usually isn't the lowest at this charge.", "r²SCAN": 4.2, "LAK": 4.06, "HSE06": 4.32}, {"member": "cell 7, site 102, O 78 (Zn4)", "note": "Its form leaves a lasting rearrangement of the film. Its form is of a sort that usually isn't the lowest at this charge.", "r²SCAN": 1.25, "LAK": 1.18, "HSE06": 1.29}, {"member": "cell 7, site 151, O 143 (Ga2Zn)", "note": "Its form is of a sort that usually isn't the lowest at this charge.", "r²SCAN": 5.01, "LAK": 4.71, "HSE06": 5.15}, {"member": "cell 7, site 73, O 96 (GaZn2)", "note": "Its form is of a sort that usually isn't the lowest at this charge.", "r²SCAN": 5.78, "LAK": 5.49, "HSE06": 5.84}, {"member": "cell 7, site 91, O 123 (Zn4)", "note": "Its form is of a sort that usually isn't the lowest at this charge.", "r²SCAN": 2.26, "LAK": 2.14, "HSE06": 2.37}, {"member": "cell 8, site 103, O 86 (Ga2Zn2)", "note": "Its form is of a sort that usually isn't the lowest at this charge.", "r²SCAN": 3.22, "LAK": 3.02, "HSE06": 3.37}, {"member": "cell 8, site 110, O 110 (GaZn3)", "note": "Its form leaves a lasting rearrangement of the film. Its form is of a sort that usually isn't the lowest at this charge.", "r²SCAN": 3.26, "LAK": 3.09, "HSE06": 3.34}, {"member": "cell 8, site 132, O 124 (GaZn3)", "note": "Its form leaves a lasting rearrangement of the film. Its form is of a sort that usually isn't the lowest at this charge.", "r²SCAN": 2.37, "LAK": 2.24, "HSE06": 2.47}, {"member": "cell 8, site 78, O 100 (GaZn3)", "note": "Its form leaves a lasting rearrangement of the film. Its form is of a sort that usually isn't the lowest at this charge.", "r²SCAN": 3.13, "LAK": 2.94, "HSE06": 3.23}], "agreement": {"margin": 0.02, "all methods": {"on_each_member's_sign": {"agree": 32, "disagree": 0}, "on_each_pair's_order": {"agree": 481, "disagree": 7, "too_close_to_tell": 8}}, "LAK against r²SCAN": {"on_each_member's_sign": {"agree": 32, "disagree": 0}, "on_each_pair's_order": {"agree": 484, "disagree": 3, "too_close_to_tell": 9}, "mean_difference": -0.234, "mean_absolute_difference_as_percent_of_the_mean_size": 6.1, "mean_absolute_difference_in_changes_between_members_as_percent_of_their_mean_size": 9.2}, "HSE06 against r²SCAN": {"on_each_member's_sign": {"agree": 32, "disagree": 0}, "on_each_pair's_order": {"agree": 488, "disagree": 2, "too_close_to_tell": 6}, "mean_difference": 0.136, "mean_absolute_difference_as_percent_of_the_mean_size": 3.6, "mean_absolute_difference_in_changes_between_members_as_percent_of_their_mean_size": 5.1}}}, {"quantity": "the size of ⁶⁷Zn's C_Q at the nearest metal to an H on metal at charge −1, in MHz", "methods_and_checks": ["Plane-wave PAW DFT in VASP 6.6.1, with the potentials In_d, Ga_d_GW, Zn, O and H, at 450 eV, in a periodic amorphous cell of about 72 metal atoms, made self-consistent at the one k-point (¼, ¼, ¼). Each run begins with a rough one in PBEsol, which in a charged cell gives a BRMIX warning, as it starts from neutral atoms. Every run is a single point at a structure that r²SCAN relaxed in our DFT code, in a cell that a learned potential had quenched. A defect's structure is a minimum from a search about one site. It needn't be the lowest there, nor its charge the stable one. The cell has one defect for about 100 O, and a uniform background cancels any charge. Its O are matched to the perfect film's by the least movement, which also names any vacant site, and a distance from the defect is from the nearest of that site and its H. r²SCAN and LAK are meta-GGAs, and HSE06 is a screened hybrid. A quadrupole coupling, as NMR sees it, is C_Q = eQV_zz/h, where V_zz is the largest principal value in size of the electric field gradient at the nucleus, with the atoms at rest and no spin. η is that tensor's asymmetry, from 0 to 1, and near 1 the sign of C_Q means little. Phys. 116, 1328, 2018), the last good to 8%. The cores are frozen, so their polarisation is left out. The atoms described are any H, any hydroxyl's O, the nearest metal to any H on metal and, where electrons are trapped, the nearby metal or pair of metals whose spheres gain most s electrons in r²SCAN. Beside an H, those must also match the metals that hold the electrons in our DFT code. If that leaves no O or no metal, the most changed one is added, which is that within 4 Å whose 1s level the defect moves most, up or down. In, Ga and Zn count as bonded to O within 2.65, 2.35 and 2.5 Å, and to H within 2.45, 2.2 and 2.25, and H to O within 1.3. Against PySCF's r²SCAN with all electrons in 11 small molecules, the gradients at In, Ga and Zn were on average 10 to 12% too small with the usual potentials, and 2 to 4% with semicore ones, which free the next s and p shells. With either they were about 4% too small at O, and 3% too large at H. In four cells of amorphous InGaZnO₄, semicore potentials raised In's by 10%, Ga's by 9% and Zn's by 4%. No value here is corrected for that. In five defects' cells with the usual potentials, a cutoff of 600 eV or four k-points moved an element's in r²SCAN by under 1% on average. No larger cell was tried, and no second code has repeated a film. Against seven measured couplings of Zn, Ga and O in crystalline oxides and hydroxides, r²SCAN's median miss was 20%, which misses our bar of 15%, LAK's 20% and HSE06's 18%. r²SCAN's were 20 to 26% too small at three Ga, 43% at the one Zn, and up to 17% too large at three O. With semicore potentials, which we tried afterwards, its median miss was 18%. We found none at In or H, or in a film."], "members": [{"member": "cell 1, site 138, Zn 53 (3 O and 1 H)", "note": "Its form is of a sort that usually isn't the lowest at this charge.", "r²SCAN": 27.9, "LAK": 28.4, "HSE06": 28.7}, {"member": "cell 1, site 88, Zn 65 (3 O and 1 H)", "note": "Its form is of a sort that usually isn't the lowest at this charge.", "r²SCAN": 18.1, "LAK": 18.1, "HSE06": 18.7}, {"member": "cell 1, site 99, Zn 35 (3 O and 1 H)", "note": "Its form leaves a lasting rearrangement of the film. Its form is of a sort that usually isn't the lowest at this charge.", "r²SCAN": 12.1, "LAK": 12.4, "HSE06": 12.8}, {"member": "cell 2, site 127, Zn 50 (3 O and 1 H)", "note": "Its form is of a sort that usually isn't the lowest at this charge.", "r²SCAN": 19.1, "LAK": 19.3, "HSE06": 19.3}, {"member": "cell 2, site 146, Zn 53 (4 O and 1 H)", "note": "Its form is of a sort that usually isn't the lowest at this charge.", "r²SCAN": 15.0, "LAK": 15.6, "HSE06": 15.8}, {"member": "cell 3, site 127, Zn 28 (3 O and 1 H)", "note": "Its form leaves a lasting rearrangement of the film. Its form is of a sort that usually isn't the lowest at this charge.", "r²SCAN": 10.8, "LAK": 10.8, "HSE06": 11.1}, {"note": "Its form is of a sort that usually isn't the lowest at this charge.", "r²SCAN": 12.5, "LAK": 13.0, "HSE06": 13.1}, {"member": "cell 4, site 70, Zn 61 (4 O and 1 H)", "note": "Its form is of a sort that usually isn't the lowest at this charge.", "r²SCAN": 19.6, "LAK": 20.2, "HSE06": 20.7}, {"member": "cell 4, site 91, Zn 57 (3 O and 1 H)", "note": "Its form is of a sort that usually isn't the lowest at this charge.", "r²SCAN": 19.6, "LAK": 19.7, "HSE06": 19.9}, {"member": "cell 5, site 100, Zn 57 (3 O and 1 H)", "note": "Its form leaves a lasting rearrangement of the film. Its form is of a sort that usually isn't the lowest at this charge.", "r²SCAN": 24.5, "LAK": 24.8, "HSE06": 25.8}, {"note": "Its form is of a sort that usually isn't the lowest at this charge.", "r²SCAN": 16.9, "LAK": 17.5, "HSE06": 18.0}, {"member": "cell 5, site 132, Zn 68 (3 O and 1 H)", "note": "Its form leaves a lasting rearrangement of the film. Its form is of a sort that usually isn't the lowest at this charge.", "r²SCAN": 24.5, "LAK": 24.9, "HSE06": 25.2}, {"member": "cell 6, site 112, Zn 33 (3 O and 1 H)", "note": "Its form leaves a lasting rearrangement of the film. Its form is of a sort that usually isn't the lowest at this charge.", "r²SCAN": 28.2, "LAK": 28.8, "HSE06": 29.2}, {"member": "cell 6, site 124, Zn 40 (3 O and 1 H)", "note": "Its form is of a sort that usually isn't the lowest at this charge.", "r²SCAN": 31.3, "LAK": 32.1, "HSE06": 32.1}, {"member": "cell 6, site 73, Zn 58 (4 O and 1 H)", "note": "Its form is of a sort that usually isn't the lowest at this charge.", "r²SCAN": 12.1, "LAK": 12.4, "HSE06": 12.6}, {"member": "cell 6, site 96, Zn 48 (3 O and 1 H)", "note": "Its form is of a sort that usually isn't the lowest at this charge.", "r²SCAN": 42.8, "LAK": 43.3, "HSE06": 44.8}, {"member": "cell 7, site 102, Zn 49 (3 O and 1 H)", "note": "Its form leaves a lasting rearrangement of the film. Its form is of a sort that usually isn't the lowest at this charge.", "r²SCAN": 8.3, "LAK": 8.3, "HSE06": 8.7}, {"member": "cell 7, site 151, Zn 53 (3 O and 1 H)", "note": "Its form is of a sort that usually isn't the lowest at this charge.", "r²SCAN": 20.6, "LAK": 21.3, "HSE06": 21.2}, {"member": "cell 7, site 91, Zn 45 (3 O and 1 H)", "note": "Its form is of a sort that usually isn't the lowest at this charge.", "r²SCAN": 19.2, "LAK": 19.3, "HSE06": 19.9}, {"member": "cell 8, site 103, Zn 55 (3 O and 1 H)", "note": "Its form is of a sort that usually isn't the lowest at this charge.", "r²SCAN": 24.5, "LAK": 24.4, "HSE06": 25.4}, {"member": "cell 8, site 110, Zn 37 (3 O and 1 H)", "note": "Its form leaves a lasting rearrangement of the film. Its form is of a sort that usually isn't the lowest at this charge.", "r²SCAN": 27.0, "LAK": 27.1, "HSE06": 27.9}, {"member": "cell 8, site 132, Zn 39 (3 O and 1 H)", "note": "Its form leaves a lasting rearrangement of the film. Its form is of a sort that usually isn't the lowest at this charge.", "r²SCAN": 25.3, "LAK": 25.9, "HSE06": 26.4}, {"member": "cell 8, site 78, Zn 35 (4 O and 1 H)", "note": "Its form leaves a lasting rearrangement of the film. Its form is of a sort that usually isn't the lowest at this charge.", "r²SCAN": 19.0, "LAK": 19.6, "HSE06": 20.1}], "agreement": {"margin": 0.2, "all methods": {"on_each_member's_sign": {"agree": 23, "disagree": 0}, "on_each_pair's_order": {"agree": 243, "disagree": 0, "too_close_to_tell": 10}}, "LAK against r²SCAN": {"on_each_member's_sign": {"agree": 23, "disagree": 0}, "on_each_pair's_order": {"agree": 244, "disagree": 0, "too_close_to_tell": 9}, "mean_difference": 0.361, "mean_absolute_difference_as_percent_of_the_mean_size": 1.8, "mean_absolute_difference_in_changes_between_members_as_percent_of_their_mean_size": 3.5}, "HSE06 against r²SCAN": {"on_each_member's_sign": {"agree": 23, "disagree": 0}, "on_each_pair's_order": {"agree": 243, "disagree": 0, "too_close_to_tell": 10}, "mean_difference": 0.804, "mean_absolute_difference_as_percent_of_the_mean_size": 3.9, "mean_absolute_difference_in_changes_between_members_as_percent_of_their_mean_size": 4.9}}}, {"quantity": "the size of ⁶⁷Zn's C_Q at the most changed metal within 4 Å at charge +1, in MHz", "methods_and_checks": ["Plane-wave PAW DFT in VASP 6.6.1, with the potentials In_d, Ga_d_GW, Zn, O and H, at 450 eV, in a periodic amorphous cell of about 72 metal atoms, made self-consistent at the one k-point (¼, ¼, ¼). Each run begins with a rough one in PBEsol, which in a charged cell gives a BRMIX warning, as it starts from neutral atoms. Every run is a single point at a structure that r²SCAN relaxed in our DFT code, in a cell that a learned potential had quenched. A defect's structure is a minimum from a search about one site. It needn't be the lowest there, nor its charge the stable one. The cell has one defect for about 100 O, and a uniform background cancels any charge. Its O are matched to the perfect film's by the least movement, which also names any vacant site, and a distance from the defect is from the nearest of that site and its H. r²SCAN and LAK are meta-GGAs, and HSE06 is a screened hybrid. A quadrupole coupling, as NMR sees it, is C_Q = eQV_zz/h, where V_zz is the largest principal value in size of the electric field gradient at the nucleus, with the atoms at rest and no spin. η is that tensor's asymmetry, from 0 to 1, and near 1 the sign of C_Q means little. Phys. 116, 1328, 2018), the last good to 8%. The cores are frozen, so their polarisation is left out. The atoms described are any H, any hydroxyl's O, the nearest metal to any H on metal and, where electrons are trapped, the nearby metal or pair of metals whose spheres gain most s electrons in r²SCAN. Beside an H, those must also match the metals that hold the electrons in our DFT code. If that leaves no O or no metal, the most changed one is added, which is that within 4 Å whose 1s level the defect moves most, up or down. In, Ga and Zn count as bonded to O within 2.65, 2.35 and 2.5 Å, and to H within 2.45, 2.2 and 2.25, and H to O within 1.3. Against PySCF's r²SCAN with all electrons in 11 small molecules, the gradients at In, Ga and Zn were on average 10 to 12% too small with the usual potentials, and 2 to 4% with semicore ones, which free the next s and p shells. With either they were about 4% too small at O, and 3% too large at H. In four cells of amorphous InGaZnO₄, semicore potentials raised In's by 10%, Ga's by 9% and Zn's by 4%. No value here is corrected for that. In five defects' cells with the usual potentials, a cutoff of 600 eV or four k-points moved an element's in r²SCAN by under 1% on average. No larger cell was tried, and no second code has repeated a film. Against seven measured couplings of Zn, Ga and O in crystalline oxides and hydroxides, r²SCAN's median miss was 20%, which misses our bar of 15%, LAK's 20% and HSE06's 18%. r²SCAN's were 20 to 26% too small at three Ga, 43% at the one Zn, and up to 17% too large at three O. With semicore potentials, which we tried afterwards, its median miss was 18%. We found none at In or H, or in a film."], "members": [{"member": "cell 1, site 138, Zn 56 (4 O)", "note": "Its form leaves a lasting rearrangement of the film.", "r²SCAN": 16.0, "LAK": 16.3, "HSE06": 16.2}, {"member": "cell 1, site 88, Zn 44 (3 O)", "r²SCAN": 54.9, "LAK": 55.6, "HSE06": 55.6}, {"member": "cell 2, site 124, Zn 44 (5 O)", "note": "Its form leaves a lasting rearrangement of the film.", "r²SCAN": 17.3, "LAK": 17.8, "HSE06": 17.8}, {"member": "cell 2, site 127, Zn 43 (4 O)", "r²SCAN": 23.4, "LAK": 23.8, "HSE06": 23.4}, {"member": "cell 3, site 112, Zn 31 (3 O)", "r²SCAN": 53.0, "LAK": 53.9, "HSE06": 53.9}, {"member": "cell 3, site 127, Zn 40 (3 O)", "r²SCAN": 55.1, "LAK": 56.0, "HSE06": 55.6}, {"member": "cell 3, site 132, Zn 59 (4 O)", "note": "Its form relaxes to another structure in HSE06.", "LAK": 34.2, "HSE06": 36.1}, {"r²SCAN": 32.6, "LAK": 32.9, "HSE06": 34.4}, {"member": "cell 4, site 70, Zn 39 (5 O)", "note": "Its form leaves a lasting rearrangement of the film.", "r²SCAN": 2.5, "LAK": 2.5, "HSE06": 2.8}, {"member": "cell 5, site 100, Zn 57 (4 O)", "r²SCAN": 39.7, "LAK": 40.5, "HSE06": 40.3}, {"member": "cell 5, site 106, Zn 51 (4 O)", "note": "Its form leaves a lasting rearrangement of the film.", "r²SCAN": 20.9, "LAK": 21.3, "HSE06": 22.1}, {"member": "cell 6, site 112, Zn 28 (4 O)", "r²SCAN": 20.0, "LAK": 20.1, "HSE06": 20.8}, {"member": "cell 6, site 73, Zn 47 (4 O)", "r²SCAN": 37.7, "LAK": 38.5, "HSE06": 38.5}, {"member": "cell 6, site 96, Zn 40 (4 O)", "note": "Its form leaves a lasting rearrangement of the film.", "r²SCAN": 15.5, "LAK": 15.9, "HSE06": 15.9}, {"member": "cell 7, site 151, Zn 55 (4 O)", "r²SCAN": 21.6, "LAK": 22.0, "HSE06": 22.0}, {"member": "cell 7, site 73, Zn 56 (4 O)", "r²SCAN": 35.8, "LAK": 36.3, "HSE06": 36.5}, {"member": "cell 7, site 91, Zn 35 (4 O)", "note": "Its form leaves a lasting rearrangement of the film.", "r²SCAN": 32.1, "LAK": 32.6, "HSE06": 32.3}, {"member": "cell 8, site 103, Zn 53 (4 O)", "note": "Its form leaves a lasting rearrangement of the film.", "r²SCAN": 23.4, "LAK": 23.8, "HSE06": 23.8}, {"member": "cell 8, site 110, Zn 38 (4 O)", "r²SCAN": 20.1, "LAK": 20.4, "HSE06": 21.0}, {"member": "cell 8, site 132, Zn 28 (3 O)", "r²SCAN": 52.5, "LAK": 53.4, "HSE06": 53.0}, {"member": "cell 8, site 78, Zn 51 (5 O)", "r²SCAN": 25.7, "LAK": 26.3, "HSE06": 27.0}]}, {"quantity": "the size of ⁷¹Ga's C_Q at the nearest metal to an H on metal at charge −1, in MHz", "methods_and_checks": ["Plane-wave PAW DFT in VASP 6.6.1, with the potentials In_d, Ga_d_GW, Zn, O and H, at 450 eV, in a periodic amorphous cell of about 72 metal atoms, made self-consistent at the one k-point (¼, ¼, ¼). Each run begins with a rough one in PBEsol, which in a charged cell gives a BRMIX warning, as it starts from neutral atoms. Every run is a single point at a structure that r²SCAN relaxed in our DFT code, in a cell that a learned potential had quenched. A defect's structure is a minimum from a search about one site. It needn't be the lowest there, nor its charge the stable one. The cell has one defect for about 100 O, and a uniform background cancels any charge. Its O are matched to the perfect film's by the least movement, which also names any vacant site, and a distance from the defect is from the nearest of that site and its H. r²SCAN and LAK are meta-GGAs, and HSE06 is a screened hybrid. A quadrupole coupling, as NMR sees it, is C_Q = eQV_zz/h, where V_zz is the largest principal value in size of the electric field gradient at the nucleus, with the atoms at rest and no spin. η is that tensor's asymmetry, from 0 to 1, and near 1 the sign of C_Q means little. Phys. 116, 1328, 2018), the last good to 8%. The cores are frozen, so their polarisation is left out. The atoms described are any H, any hydroxyl's O, the nearest metal to any H on metal and, where electrons are trapped, the nearby metal or pair of metals whose spheres gain most s electrons in r²SCAN. Beside an H, those must also match the metals that hold the electrons in our DFT code. If that leaves no O or no metal, the most changed one is added, which is that within 4 Å whose 1s level the defect moves most, up or down. In, Ga and Zn count as bonded to O within 2.65, 2.35 and 2.5 Å, and to H within 2.45, 2.2 and 2.25, and H to O within 1.3. Against PySCF's r²SCAN with all electrons in 11 small molecules, the gradients at In, Ga and Zn were on average 10 to 12% too small with the usual potentials, and 2 to 4% with semicore ones, which free the next s and p shells. With either they were about 4% too small at O, and 3% too large at H. In four cells of amorphous InGaZnO₄, semicore potentials raised In's by 10%, Ga's by 9% and Zn's by 4%. No value here is corrected for that. In five defects' cells with the usual potentials, a cutoff of 600 eV or four k-points moved an element's in r²SCAN by under 1% on average. No larger cell was tried, and no second code has repeated a film. Against seven measured couplings of Zn, Ga and O in crystalline oxides and hydroxides, r²SCAN's median miss was 20%, which misses our bar of 15%, LAK's 20% and HSE06's 18%. r²SCAN's were 20 to 26% too small at three Ga, 43% at the one Zn, and up to 17% too large at three O. With semicore potentials, which we tried afterwards, its median miss was 18%. We found none at In or H, or in a film."], "members": [{"note": "Its form is of a sort that usually isn't the lowest at this charge.", "r²SCAN": 19.4, "LAK": 19.1, "HSE06": 20.0}, {"member": "cell 2, site 124, Ga 9 (3 O and 1 H)", "note": "Its form is of a sort that usually isn't the lowest at this charge.", "r²SCAN": 21.9, "LAK": 22.1, "HSE06": 22.4}, {"member": "cell 2, site 80, Ga 25 (4 O and 1 H)", "note": "Its form is of a sort that usually isn't the lowest at this charge.", "r²SCAN": 23.5, "LAK": 23.5, "HSE06": 24.3}, {"member": "cell 3, site 112, Ga 11 (3 O and 1 H)", "note": "Its form is of a sort that usually isn't the lowest at this charge.", "r²SCAN": 21.8, "LAK": 21.9, "HSE06": 22.7}, {"note": "Its form leaves a lasting rearrangement of the film. Its form is of a sort that usually isn't the lowest at this charge.", "r²SCAN": 23.1, "LAK": 23.0, "HSE06": 23.8}, {"member": "cell 3, site 132, Ga 27 (4 O and 1 H)", "note": "Its form is of a sort that usually isn't the lowest at this charge.", "HSE06": 13.9}, {"note": "Its form is of a sort that usually isn't the lowest at this charge.", "r²SCAN": 16.3, "LAK": 16.5, "HSE06": 17.0}, {"member": "cell 7, site 73, Ga 14 (3 O and 1 H)", "note": "Its form is of a sort that usually isn't the lowest at this charge.", "r²SCAN": 13.1, "LAK": 12.9, "HSE06": 13.2}]}, {"quantity": "the size of ⁷¹Ga's C_Q at a metal with a share of the trapped electrons at charge −1 (with two electrons trapped on metals), in MHz", "methods_and_checks": ["Plane-wave PAW DFT in VASP 6.6.1, with the potentials In_d, Ga_d_GW, Zn, O and H, at 450 eV, in a periodic amorphous cell of about 72 metal atoms, made self-consistent at the one k-point (¼, ¼, ¼). Each run begins with a rough one in PBEsol, which in a charged cell gives a BRMIX warning, as it starts from neutral atoms. Every run is a single point at a structure that r²SCAN relaxed in our DFT code, in a cell that a learned potential had quenched. A defect's structure is a minimum from a search about one site. It needn't be the lowest there, nor its charge the stable one. The cell has one defect for about 100 O, and a uniform background cancels any charge. Its O are matched to the perfect film's by the least movement, which also names any vacant site, and a distance from the defect is from the nearest of that site and its H. r²SCAN and LAK are meta-GGAs, and HSE06 is a screened hybrid. A quadrupole coupling, as NMR sees it, is C_Q = eQV_zz/h, where V_zz is the largest principal value in size of the electric field gradient at the nucleus, with the atoms at rest and no spin. η is that tensor's asymmetry, from 0 to 1, and near 1 the sign of C_Q means little. Phys. 116, 1328, 2018), the last good to 8%. The cores are frozen, so their polarisation is left out. The atoms described are any H, any hydroxyl's O, the nearest metal to any H on metal and, where electrons are trapped, the nearby metal or pair of metals whose spheres gain most s electrons in r²SCAN. Beside an H, those must also match the metals that hold the electrons in our DFT code. If that leaves no O or no metal, the most changed one is added, which is that within 4 Å whose 1s level the defect moves most, up or down. In, Ga and Zn count as bonded to O within 2.65, 2.35 and 2.5 Å, and to H within 2.45, 2.2 and 2.25, and H to O within 1.3. Against PySCF's r²SCAN with all electrons in 11 small molecules, the gradients at In, Ga and Zn were on average 10 to 12% too small with the usual potentials, and 2 to 4% with semicore ones, which free the next s and p shells. With either they were about 4% too small at O, and 3% too large at H. In four cells of amorphous InGaZnO₄, semicore potentials raised In's by 10%, Ga's by 9% and Zn's by 4%. No value here is corrected for that. In five defects' cells with the usual potentials, a cutoff of 600 eV or four k-points moved an element's in r²SCAN by under 1% on average. No larger cell was tried, and no second code has repeated a film. Against seven measured couplings of Zn, Ga and O in crystalline oxides and hydroxides, r²SCAN's median miss was 20%, which misses our bar of 15%, LAK's 20% and HSE06's 18%. r²SCAN's were 20 to 26% too small at three Ga, 43% at the one Zn, and up to 17% too large at three O. With semicore potentials, which we tried afterwards, its median miss was 18%. We found none at In or H, or in a film."], "members": [{"note": "Its form lies over another that a wider search found at its site. Its form is of a sort that in HSE06 is almost never as stable as charge +1, except in Ga-rich films with no In.", "r²SCAN": 17.1, "LAK": 17.8, "HSE06": 17.8}, {"member": "cell 2, site 124, Ga 22 (3 O)", "note": "Its form is of a sort that in HSE06 is almost never as stable as charge +1, except in Ga-rich films with no In.", "r²SCAN": 23.0, "LAK": 24.5, "HSE06": 24.2}, {"member": "cell 2, site 124, Ga 23 (3 O)", "note": "Its form is of a sort that in HSE06 is almost never as stable as charge +1, except in Ga-rich films with no In.", "r²SCAN": 22.0, "LAK": 23.4, "HSE06": 23.1}, {"member": "cell 2, site 127, Ga 22 (3 O)", "note": "Its form leaves a lasting rearrangement of the film. Its form is of a sort that in HSE06 is almost never as stable as charge +1, except in Ga-rich films with no In.", "r²SCAN": 24.3, "LAK": 26.0, "HSE06": 25.6}, {"member": "cell 2, site 127, Ga 23 (3 O)", "note": "Its form leaves a lasting rearrangement of the film. Its form is of a sort that in HSE06 is almost never as stable as charge +1, except in Ga-rich films with no In.", "r²SCAN": 18.8, "LAK": 20.1, "HSE06": 19.7}, {"member": "cell 5, site 132, Ga 26 (4 O)", "note": "Its form leaves a lasting rearrangement of the film. Its form is of a sort that in HSE06 is almost never as stable as charge +1, except in Ga-rich films with no In.", "r²SCAN": 10.4, "LAK": 11.3, "HSE06": 10.6}, {"member": "cell 6, site 73, Ga 16 (3 O)", "note": "Its form is of a sort that in HSE06 is almost never as stable as charge +1, except in Ga-rich films with no In.", "r²SCAN": 26.3, "LAK": 28.0, "HSE06": 28.0}, {"member": "cell 7, site 151, Ga 12 (4 O)", "note": "Its form is of a sort that in HSE06 is almost never as stable as charge +1, except in Ga-rich films with no In.", "r²SCAN": 19.5, "LAK": 21.0, "HSE06": 20.8}, {"member": "cell 7, site 151, Ga 14 (3 O)", "note": "Its form is of a sort that in HSE06 is almost never as stable as charge +1, except in Ga-rich films with no In.", "r²SCAN": 15.8, "LAK": 17.7, "HSE06": 17.4}, {"member": "cell 8, site 110, Ga 26 (3 O)", "note": "Its form is shallow in r²SCAN, and may ionise in a larger cell. Its form lies over another that a wider search found at its site. Its form is of a sort that in HSE06 is almost never as stable as charge +1, except in Ga-rich films with no In.", "LAK": 18.3, "HSE06": 18.7}, {"member": "cell 8, site 78, Ga 13 (3 O)", "note": "Its form is of a sort that in HSE06 is almost never as stable as charge +1, except in Ga-rich films with no In.", "r²SCAN": 19.8, "LAK": 21.4, "HSE06": 21.1}]}, {"quantity": "the size of ⁷¹Ga's C_Q at the most changed metal within 4 Å at charge +1, in MHz", "methods_and_checks": ["Plane-wave PAW DFT in VASP 6.6.1, with the potentials In_d, Ga_d_GW, Zn, O and H, at 450 eV, in a periodic amorphous cell of about 72 metal atoms, made self-consistent at the one k-point (¼, ¼, ¼). Each run begins with a rough one in PBEsol, which in a charged cell gives a BRMIX warning, as it starts from neutral atoms. Every run is a single point at a structure that r²SCAN relaxed in our DFT code, in a cell that a learned potential had quenched. A defect's structure is a minimum from a search about one site. It needn't be the lowest there, nor its charge the stable one. The cell has one defect for about 100 O, and a uniform background cancels any charge. Its O are matched to the perfect film's by the least movement, which also names any vacant site, and a distance from the defect is from the nearest of that site and its H. r²SCAN and LAK are meta-GGAs, and HSE06 is a screened hybrid. A quadrupole coupling, as NMR sees it, is C_Q = eQV_zz/h, where V_zz is the largest principal value in size of the electric field gradient at the nucleus, with the atoms at rest and no spin. η is that tensor's asymmetry, from 0 to 1, and near 1 the sign of C_Q means little. Phys. 116, 1328, 2018), the last good to 8%. The cores are frozen, so their polarisation is left out. The atoms described are any H, any hydroxyl's O, the nearest metal to any H on metal and, where electrons are trapped, the nearby metal or pair of metals whose spheres gain most s electrons in r²SCAN. Beside an H, those must also match the metals that hold the electrons in our DFT code. If that leaves no O or no metal, the most changed one is added, which is that within 4 Å whose 1s level the defect moves most, up or down. In, Ga and Zn count as bonded to O within 2.65, 2.35 and 2.5 Å, and to H within 2.45, 2.2 and 2.25, and H to O within 1.3. Against PySCF's r²SCAN with all electrons in 11 small molecules, the gradients at In, Ga and Zn were on average 10 to 12% too small with the usual potentials, and 2 to 4% with semicore ones, which free the next s and p shells. With either they were about 4% too small at O, and 3% too large at H. In four cells of amorphous InGaZnO₄, semicore potentials raised In's by 10%, Ga's by 9% and Zn's by 4%. No value here is corrected for that. In five defects' cells with the usual potentials, a cutoff of 600 eV or four k-points moved an element's in r²SCAN by under 1% on average. No larger cell was tried, and no second code has repeated a film. Against seven measured couplings of Zn, Ga and O in crystalline oxides and hydroxides, r²SCAN's median miss was 20%, which misses our bar of 15%, LAK's 20% and HSE06's 18%. r²SCAN's were 20 to 26% too small at three Ga, 43% at the one Zn, and up to 17% too large at three O. With semicore potentials, which we tried afterwards, its median miss was 18%. We found none at In or H, or in a film."], "members": [{"r²SCAN": 29.7, "LAK": 29.8, "HSE06": 30.8}, {"member": "cell 2, site 146, Ga 24 (4 O)", "r²SCAN": 16.1, "LAK": 16.5, "HSE06": 16.8}, {"r²SCAN": 19.1, "LAK": 19.2, "HSE06": 19.8}, {"member": "cell 5, site 132, Ga 14 (4 O)", "r²SCAN": 9.7, "LAK": 9.8, "HSE06": 10.0}, {"member": "cell 6, site 124, Ga 7 (4 O)", "note": "Its form leaves a lasting rearrangement of the film. Its form lies over another that a wider search found at its site.", "r²SCAN": 9.8, "LAK": 9.9, "HSE06": 10.2}, {"member": "cell 7, site 102, Ga 24 (4 O)", "r²SCAN": 17.1, "LAK": 17.2, "HSE06": 17.5}], "agreement": {"margin": 0.2, "all methods": {"on_each_member's_sign": {"agree": 6, "disagree": 0}, "on_each_pair's_order": {"agree": 14, "disagree": 0, "too_close_to_tell": 1}}, "LAK against r²SCAN": {"on_each_member's_sign": {"agree": 6, "disagree": 0}, "on_each_pair's_order": {"agree": 14, "disagree": 0, "too_close_to_tell": 1}, "mean_difference": 0.15, "mean_absolute_difference_as_percent_of_the_mean_size": 0.9, "mean_absolute_difference_in_changes_between_members_as_percent_of_their_mean_size": 1.2}, "HSE06 against r²SCAN": {"on_each_member's_sign": {"agree": 6, "disagree": 0}, "on_each_pair's_order": {"agree": 14, "disagree": 0, "too_close_to_tell": 1}, "mean_difference": 0.6, "mean_absolute_difference_as_percent_of_the_mean_size": 3.5, "mean_absolute_difference_in_changes_between_members_as_percent_of_their_mean_size": 4.0}}}, {"quantity": "the size of ⁶⁷Zn's C_Q at a metal with a share of the trapped electrons at charge −1 (with two electrons trapped on metals), in MHz", "methods_and_checks": ["Plane-wave PAW DFT in VASP 6.6.1, with the potentials In_d, Ga_d_GW, Zn, O and H, at 450 eV, in a periodic amorphous cell of about 72 metal atoms, made self-consistent at the one k-point (¼, ¼, ¼). Each run begins with a rough one in PBEsol, which in a charged cell gives a BRMIX warning, as it starts from neutral atoms. Every run is a single point at a structure that r²SCAN relaxed in our DFT code, in a cell that a learned potential had quenched. A defect's structure is a minimum from a search about one site. It needn't be the lowest there, nor its charge the stable one. The cell has one defect for about 100 O, and a uniform background cancels any charge. Its O are matched to the perfect film's by the least movement, which also names any vacant site, and a distance from the defect is from the nearest of that site and its H. r²SCAN and LAK are meta-GGAs, and HSE06 is a screened hybrid. A quadrupole coupling, as NMR sees it, is C_Q = eQV_zz/h, where V_zz is the largest principal value in size of the electric field gradient at the nucleus, with the atoms at rest and no spin. η is that tensor's asymmetry, from 0 to 1, and near 1 the sign of C_Q means little. Phys. 116, 1328, 2018), the last good to 8%. The cores are frozen, so their polarisation is left out. The atoms described are any H, any hydroxyl's O, the nearest metal to any H on metal and, where electrons are trapped, the nearby metal or pair of metals whose spheres gain most s electrons in r²SCAN. Beside an H, those must also match the metals that hold the electrons in our DFT code. If that leaves no O or no metal, the most changed one is added, which is that within 4 Å whose 1s level the defect moves most, up or down. In, Ga and Zn count as bonded to O within 2.65, 2.35 and 2.5 Å, and to H within 2.45, 2.2 and 2.25, and H to O within 1.3. Against PySCF's r²SCAN with all electrons in 11 small molecules, the gradients at In, Ga and Zn were on average 10 to 12% too small with the usual potentials, and 2 to 4% with semicore ones, which free the next s and p shells. With either they were about 4% too small at O, and 3% too large at H. In four cells of amorphous InGaZnO₄, semicore potentials raised In's by 10%, Ga's by 9% and Zn's by 4%. No value here is corrected for that. In five defects' cells with the usual potentials, a cutoff of 600 eV or four k-points moved an element's in r²SCAN by under 1% on average. No larger cell was tried, and no second code has repeated a film. Against seven measured couplings of Zn, Ga and O in crystalline oxides and hydroxides, r²SCAN's median miss was 20%, which misses our bar of 15%, LAK's 20% and HSE06's 18%. r²SCAN's were 20 to 26% too small at three Ga, 43% at the one Zn, and up to 17% too large at three O. With semicore potentials, which we tried afterwards, its median miss was 18%. We found none at In or H, or in a film."], "members": [{"member": "cell 1, site 88, Zn 30 (3 O)", "note": "Its form is shallow in r²SCAN, and may ionise in a larger cell. Its form is of a sort that in HSE06 is almost never as stable as charge +1, except in Ga-rich films with no In.", "r²SCAN": 10.9, "LAK": 11.4, "HSE06": 12.8}, {"member": "cell 2, site 146, Zn 67 (2 O)", "note": "Its form leaves a lasting rearrangement of the film. Its form lies over another that a wider search found at its site. Its form is of a sort that in HSE06 is almost never as stable as charge +1, except in Ga-rich films with no In.", "r²SCAN": 41.2, "LAK": 42.1, "HSE06": 42.4}, {"member": "cell 3, site 112, Zn 66 (3 O)", "note": "Its form is shallow in r²SCAN, and may ionise in a larger cell. Its form is of a sort that in HSE06 is almost never as stable as charge +1, except in Ga-rich films with no In.", "r²SCAN": 24.0, "LAK": 24.5, "HSE06": 26.2}, {"member": "cell 3, site 127, Zn 48 (3 O)", "note": "Its form is shallow in r²SCAN, and may ionise in a larger cell. Its form is of a sort that in HSE06 is almost never as stable as charge +1, except in Ga-rich films with no In.", "r²SCAN": 15.6, "LAK": 15.3, "HSE06": 16.0}, {"note": "Its form is of a sort that in HSE06 is almost never as stable as charge +1, except in Ga-rich films with no In."}, {"note": "Its form is of a sort that in HSE06 is almost never as stable as charge +1, except in Ga-rich films with no In."}, {"note": "Its form leaves a lasting rearrangement of the film. Its form is of a sort that in HSE06 is almost never as stable as charge +1, except in Ga-rich films with no In."}, {"note": "Its form leaves a lasting rearrangement of the film. Its form is of a sort that in HSE06 is almost never as stable as charge +1, except in Ga-rich films with no In."}, {"member": "cell 4, site 70, Zn 39 (3 O)", "note": "Its form leaves a lasting rearrangement of the film. Its form is of a sort that in HSE06 is almost never as stable as charge +1, except in Ga-rich films with no In.", "r²SCAN": 24.4, "LAK": 25.0, "HSE06": 25.5}, {"member": "cell 4, site 91, Zn 38 (3 O)", "note": "Its form leaves a lasting rearrangement of the film. Its form is of a sort that in HSE06 is almost never as stable as charge +1, except in Ga-rich films with no In.", "r²SCAN": 19.5, "LAK": 20.0, "HSE06": 20.2}, {"member": "cell 5, site 100, Zn 47 (3 O)", "note": "Its form leaves a lasting rearrangement of the film. Its form is of a sort that in HSE06 is almost never as stable as charge +1, except in Ga-rich films with no In.", "LAK": 14.0, "HSE06": 14.0}, {"member": "cell 5, site 106, Zn 33 (3 O)", "note": "Its form is of a sort that in HSE06 is almost never as stable as charge +1, except in Ga-rich films with no In.", "r²SCAN": 26.6, "LAK": 27.2, "HSE06": 27.6}, {"member": "cell 5, site 106, Zn 56 (3 O)", "note": "Its form is of a sort that in HSE06 is almost never as stable as charge +1, except in Ga-rich films with no In.", "r²SCAN": 8.3, "LAK": 8.0, "HSE06": 8.2}, {"note": "Its form leaves a lasting rearrangement of the film. Its form is of a sort that in HSE06 is almost never as stable as charge +1, except in Ga-rich films with no In.", "r²SCAN": 19.1, "LAK": 19.7, "HSE06": 19.7}, {"member": "cell 6, site 112, Zn 32 (3 O)", "note": "Its form is shallow in r²SCAN, and may ionise in a larger cell. Its form leaves a lasting rearrangement of the film. Its form is of a sort that in HSE06 is almost never as stable as charge +1, except in Ga-rich films with no In.", "LAK": 24.2, "HSE06": 24.4}, {"member": "cell 6, site 112, Zn 37 (3 O)", "note": "Its form is shallow in r²SCAN, and may ionise in a larger cell. Its form leaves a lasting rearrangement of the film. Its form is of a sort that in HSE06 is almost never as stable as charge +1, except in Ga-rich films with no In.", "r²SCAN": 25.0, "LAK": 26.0, "HSE06": 26.7}, {"member": "cell 6, site 124, Zn 47 (3 O)", "note": "Its form leaves a lasting rearrangement of the film. Its form lies over another that a wider search found at its site. Its form is of a sort that in HSE06 is almost never as stable as charge +1, except in Ga-rich films with no In.", "r²SCAN": 8.3, "LAK": 8.9, "HSE06": 9.2}, {"member": "cell 6, site 124, Zn 49 (3 O)", "note": "Its form leaves a lasting rearrangement of the film. Its form lies over another that a wider search found at its site. Its form is of a sort that in HSE06 is almost never as stable as charge +1, except in Ga-rich films with no In.", "r²SCAN": 22.8, "LAK": 23.8, "HSE06": 24.2}, {"member": "cell 6, site 73, Zn 41 (3 O)", "note": "Its form is of a sort that in HSE06 is almost never as stable as charge +1, except in Ga-rich films with no In.", "r²SCAN": 30.6, "LAK": 31.3, "HSE06": 31.1}, {"member": "cell 7, site 102, Zn 46 (3 O)", "note": "Its form leaves a lasting rearrangement of the film. Its form is of a sort that in HSE06 is almost never as stable as charge +1, except in Ga-rich films with no In.", "r²SCAN": 33.0, "HSE06": 34.6}, {"member": "cell 7, site 102, Zn 50 (3 O)", "note": "Its form leaves a lasting rearrangement of the film. Its form is of a sort that in HSE06 is almost never as stable as charge +1, except in Ga-rich films with no In.", "r²SCAN": 19.2, "LAK": 19.1, "HSE06": 19.2}, {"member": "cell 7, site 73, Zn 31 (3 O)", "note": "Its form leaves a lasting rearrangement of the film. Its form is of a sort that in HSE06 is almost never as stable as charge +1, except in Ga-rich films with no In.", "r²SCAN": 24.8, "LAK": 25.4, "HSE06": 25.6}, {"member": "cell 7, site 91, Zn 35 (3 O)", "note": "Its form is shallow in r²SCAN, and may ionise in a larger cell. Its form is of a sort that in HSE06 is almost never as stable as charge +1, except in Ga-rich films with no In.", "r²SCAN": 19.9, "LAK": 20.9, "HSE06": 21.8}, {"member": "cell 7, site 91, Zn 55 (3 O)", "note": "Its form is shallow in r²SCAN, and may ionise in a larger cell. Its form is of a sort that in HSE06 is almost never as stable as charge +1, except in Ga-rich films with no In.", "r²SCAN": 24.2, "LAK": 24.7, "HSE06": 25.2}, {"member": "cell 8, site 103, Zn 34 (3 O)", "note": "Its form leaves a lasting rearrangement of the film. Its form is of a sort that in HSE06 is almost never as stable as charge +1, except in Ga-rich films with no In.", "r²SCAN": 6.9, "LAK": 7.3, "HSE06": 7.4}, {"member": "cell 8, site 103, Zn 59 (3 O)", "note": "Its form leaves a lasting rearrangement of the film. Its form is of a sort that in HSE06 is almost never as stable as charge +1, except in Ga-rich films with no In.", "r²SCAN": 19.5, "LAK": 20.5, "HSE06": 21.3}, {"member": "cell 8, site 110, Zn 66 (3 O)", "note": "Its form is shallow in r²SCAN, and may ionise in a larger cell. Its form lies over another that a wider search found at its site. Its form is of a sort that in HSE06 is almost never as stable as charge +1, except in Ga-rich films with no In.", "r²SCAN": 16.1, "LAK": 16.2, "HSE06": 16.2}, {"member": "cell 8, site 132, Zn 39 (3 O)", "note": "Its form is shallow in r²SCAN, and may ionise in a larger cell. Its form is of a sort that in HSE06 is almost never as stable as charge +1, except in Ga-rich films with no In.", "r²SCAN": 25.0, "LAK": 25.5, "HSE06": 25.8}, {"member": "cell 8, site 78, Zn 32 (3 O)", "note": "Its form is of a sort that in HSE06 is almost never as stable as charge +1, except in Ga-rich films with no In.", "r²SCAN": 20.8, "LAK": 21.9, "HSE06": 22.2}]}, {"quantity": "the size of ¹¹⁵In's C_Q at the most changed metal within 4 Å at charge +1, in MHz", "methods_and_checks": ["Plane-wave PAW DFT in VASP 6.6.1, with the potentials In_d, Ga_d_GW, Zn, O and H, at 450 eV, in a periodic amorphous cell of about 72 metal atoms, made self-consistent at the one k-point (¼, ¼, ¼). Each run begins with a rough one in PBEsol, which in a charged cell gives a BRMIX warning, as it starts from neutral atoms. Every run is a single point at a structure that r²SCAN relaxed in our DFT code, in a cell that a learned potential had quenched. A defect's structure is a minimum from a search about one site. It needn't be the lowest there, nor its charge the stable one. The cell has one defect for about 100 O, and a uniform background cancels any charge. Its O are matched to the perfect film's by the least movement, which also names any vacant site, and a distance from the defect is from the nearest of that site and its H. r²SCAN and LAK are meta-GGAs, and HSE06 is a screened hybrid. A quadrupole coupling, as NMR sees it, is C_Q = eQV_zz/h, where V_zz is the largest principal value in size of the electric field gradient at the nucleus, with the atoms at rest and no spin. η is that tensor's asymmetry, from 0 to 1, and near 1 the sign of C_Q means little. Phys. 116, 1328, 2018), the last good to 8%. The cores are frozen, so their polarisation is left out. The atoms described are any H, any hydroxyl's O, the nearest metal to any H on metal and, where electrons are trapped, the nearby metal or pair of metals whose spheres gain most s electrons in r²SCAN. Beside an H, those must also match the metals that hold the electrons in our DFT code. If that leaves no O or no metal, the most changed one is added, which is that within 4 Å whose 1s level the defect moves most, up or down. In, Ga and Zn count as bonded to O within 2.65, 2.35 and 2.5 Å, and to H within 2.45, 2.2 and 2.25, and H to O within 1.3. Against PySCF's r²SCAN with all electrons in 11 small molecules, the gradients at In, Ga and Zn were on average 10 to 12% too small with the usual potentials, and 2 to 4% with semicore ones, which free the next s and p shells. With either they were about 4% too small at O, and 3% too large at H. In four cells of amorphous InGaZnO₄, semicore potentials raised In's by 10%, Ga's by 9% and Zn's by 4%. No value here is corrected for that. In five defects' cells with the usual potentials, a cutoff of 600 eV or four k-points moved an element's in r²SCAN by under 1% on average. No larger cell was tried, and no second code has repeated a film. Against seven measured couplings of Zn, Ga and O in crystalline oxides and hydroxides, r²SCAN's median miss was 20%, which misses our bar of 15%, LAK's 20% and HSE06's 18%. r²SCAN's were 20 to 26% too small at three Ga, 43% at the one Zn, and up to 17% too large at three O. With semicore potentials, which we tried afterwards, its median miss was 18%. We found none at In or H, or in a film."], "members": [{"member": "cell 2, site 80, In 2 (5 O)", "r²SCAN": 358.0, "LAK": 355.0, "HSE06": 381.0}, {"note": "Its form leaves a lasting rearrangement of the film.", "r²SCAN": 213.0, "LAK": 210.0, "HSE06": 223.0}, {"member": "cell 4, site 91, In 4 (6 O)", "r²SCAN": 188.0, "LAK": 185.0, "HSE06": 198.0}], "agreement": {"margin": 2.0, "all methods": {"on_each_member's_sign": {"agree": 3, "disagree": 0}, "on_each_pair's_order": {"agree": 3, "disagree": 0}}, "LAK against r²SCAN": {"on_each_member's_sign": {"agree": 3, "disagree": 0}, "on_each_pair's_order": {"agree": 3, "disagree": 0}, "mean_difference": -3.0, "mean_absolute_difference_as_percent_of_the_mean_size": 1.2, "mean_absolute_difference_in_changes_between_members_as_percent_of_their_mean_size": 0.0}, "HSE06 against r²SCAN": {"on_each_member's_sign": {"agree": 3, "disagree": 0}, "on_each_pair's_order": {"agree": 3, "disagree": 0}, "mean_absolute_difference_as_percent_of_the_mean_size": 5.7, "mean_absolute_difference_in_changes_between_members_as_percent_of_their_mean_size": 7.6}}}]}